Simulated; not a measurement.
{"series": "XPS shifts: added H atoms in amorphous In–Ga–Zn oxides with In:Ga = 1:1", "what_changes": "Zn's share of the cations, and the rate of cooling where the members' names differ in it", "about": "These values are gathered from the members' own records, and the series may have further members that aren't given here. A pair of members is compared in the methods that have both. The methods disagree on it if two put it in opposite orders, each by more than any stated margin, and it's otherwise too close to tell if one is within that margin. Signs are counted likewise. A percentage is null where the mean size is within the margin. Agreement between methods doesn't show that they're right.", "quantities": [{"quantity": "the mean over a film of the Ga 2p shift of a metal with a share of the trapped electrons at charge −1 (with two electrons trapped on metals), with the hole, in eV", "methods_and_checks": ["Plane-wave PAW DFT in VASP 6.6.1, with the potentials In_d, Ga_d_GW, Zn, O and H, at 450 eV, in a periodic amorphous cell of about 72 metal atoms, made self-consistent at the one k-point (¼, ¼, ¼). Each run begins with a rough one in PBEsol, which in a charged cell gives a BRMIX warning, as it starts from neutral atoms. Every run is a single point at a structure that r²SCAN relaxed in our DFT code, in a cell that a learned potential had quenched. A defect's structure is a minimum from a search about one site. It needn't be the lowest there, nor its charge the stable one. The cell has one defect for about 100 O, and a uniform background cancels any charge. Its O are matched to the perfect film's by the least movement, which also names any vacant site, and a distance from the defect is from the nearest of that site and its H. r²SCAN and LAK are meta-GGAs, and HSE06 is a screened hybrid. A shift is a core electron's binding energy, as XPS sees it, less its element's mean in the perfect cell. An initial-state shift has no hole, and is that of the depth of r²SCAN's 1s level, for the metals too. A shift with the hole comes from the cost in total energy of taking an electron from one atom's O 1s, In 3d, Ga 2p or Zn 2p shell and out of the cell, while the valence electrons relax, without spin, and the atoms and the other core electrons are held. That cost less the 1s level's depth is set against its mean over eight O, or two atoms of that metal, drawn at random from the perfect cell, and the difference is added to the initial-state shift. A defect's cell is aligned with the perfect one on the levels of the half of the atoms that lie furthest from the defect. The atoms described are any hydroxyl's O, the nearest metal to any H on metal and, where electrons are trapped, the nearby metal or pair of metals whose spheres gain most s electrons in r²SCAN. Beside an H, those must also match the metals that hold the electrons in our DFT code. If that leaves no O or no metal, the most changed one is added, which is that within 4 Å whose 1s level the defect moves most, up or down. In, Ga and Zn count as bonded to O within 2.65, 2.35 and 2.5 Å, and to H within 2.45, 2.2 and 2.25, and H to O within 1.3. An initial-state shift can have the wrong sign beside a defect: in our first 450 or so defects, r²SCAN's hole added 0.4 to 1.0 eV at a hydroxyl, and took 0.3 to 1.0 eV from a metal with trapped electrons, 0.2 ± 0.1 from a hydride's metal and 0.1 ± 0.2 from an O beside a vacancy. Beside a charged defect that was alone, with no free carriers, the shifts would be roughly 0.2 eV higher for each positive charge and lower for each negative one, which can be 100% of them, and that isn't added. The few drawn atoms leave the zero of the shifts with a hole unsure by about 0.04 eV, or 8% of a shift of 0.5 eV. In five defects' cells, a cutoff of 600 eV or four k-points moved r²SCAN's shifts by at most 0.01 eV, or 2% of their mean size. Between gases, such shifts were within about 5% of those of PySCF with all electrons, though each metal had only two or three gases. No larger cell was tried, and no second code has repeated a film. Against hydroxyls' measured O 1s shifts in eight crystalline hydroxides and oxyhydroxides, r²SCAN's were 14% (0.16 eV) off on average, mostly too small, which passes our bar of 25%. LAK's and HSE06's were 12% off. In amorphous InGaZnO₄, ZnGa₂O₄ and ZnAl₂O₄, seven separations of O 1s from a metal's line, less the same in that metal's own oxide, were 92% (0.23 eV) off in r²SCAN, which misses that bar, though the sources themselves scatter by 0.1 to 0.3 eV. The shifts of metal–metal bonds in GaSe and InSe had the right sign and were 33% too small, but are too few for a test. No shift at a vacancy or a hydride was checked. Sites with no such form, which can be most of them, give no value. Two sites that lead to one form count once, and a quantity is over those that have it in all its methods. The methods share their atoms, so they can agree on a difference that is only the sample's scatter."], "members": [{"member": "In:Ga:Zn = 1:1:0, cooled at 10 K/ps", "note": "Over 11 values, with a standard error of about 0.10. In 9, the form leaves a lasting rearrangement of the film. In 11, the form is of a sort that in HSE06 is almost never as stable as charge +1, except in Ga-rich films with no In. In 4, the form is shallow in r²SCAN, and may ionise in a larger cell. In 1, the form lies over another that a wider search found at its site.", "r²SCAN": -0.6, "LAK": -0.65, "HSE06": -0.65}, {"member": "In:Ga:Zn = 2:2:1, cooled at 10 K/ps", "note": "Over 10 values, with a standard error of about 0.04. In 10, the form is of a sort that in HSE06 is almost never as stable as charge +1, except in Ga-rich films with no In. In 3, the form leaves a lasting rearrangement of the film. In 3, the form is shallow in r²SCAN, and may ionise in a larger cell. In 2, the form lies over another that a wider search found at its site. In 2, the form relaxes to another structure in HSE06.", "r²SCAN": -0.57, "LAK": -0.61, "HSE06": -0.61}, {"member": "In:Ga:Zn = 1:1:1, cooled at 10 K/ps", "note": "Over 18 values, with a standard error of about 0.06. In 5, the form lies over another that a wider search found at its site. In 18, the form is of a sort that in HSE06 is almost never as stable as charge +1, except in Ga-rich films with no In. In 9, the form leaves a lasting rearrangement of the film. In 5, the form is shallow in r²SCAN, and may ionise in a larger cell.", "r²SCAN": -0.53, "LAK": -0.58, "HSE06": -0.59}, {"member": "In:Ga:Zn = 1:1:2, cooled at 30 K/ps", "note": "Over 8 values, with a standard error of about 0.04. In 6, the form leaves a lasting rearrangement of the film. In 8, the form is of a sort that in HSE06 is almost never as stable as charge +1, except in Ga-rich films with no In. In 1, the form relaxes to another structure in HSE06. In 2, the form is shallow in r²SCAN, and may ionise in a larger cell.", "r²SCAN": -0.58, "LAK": -0.62, "HSE06": -0.64}, {"member": "In:Ga:Zn = 1:1:4, cooled at 10 K/ps", "note": "Over 5 values, with a standard error of about 0.20. In 4, the form is shallow in r²SCAN, and may ionise in a larger cell. In 5, the form is of a sort that in HSE06 is almost never as stable as charge +1, except in Ga-rich films with no In. In 2, the form leaves a lasting rearrangement of the film. In 1, the form lies over another that a wider search found at its site. In 1, the form relaxes to another structure in HSE06.", "r²SCAN": -0.61, "LAK": -0.66, "HSE06": -0.68}], "agreement": {"all methods": {"on_each_member's_sign": {"agree": 5, "disagree": 0}, "on_each_pair's_order": {"agree": 0, "disagree": 0}}, "LAK against r²SCAN": {"on_each_member's_sign": {"agree": 5, "disagree": 0}, "on_each_pair's_order": {"agree": 0, "disagree": 0}, "mean_difference": -0.046, "mean_absolute_difference_as_percent_of_the_mean_size": 8.0, "mean_absolute_difference_in_changes_between_members_as_percent_of_their_mean_size": null}, "HSE06 against r²SCAN": {"on_each_member's_sign": {"agree": 5, "disagree": 0}, "on_each_pair's_order": {"agree": 0, "disagree": 0}, "mean_difference": -0.056, "mean_absolute_difference_as_percent_of_the_mean_size": 9.7, "mean_absolute_difference_in_changes_between_members_as_percent_of_their_mean_size": null}}}, {"quantity": "the mean over a film of the Ga 2p shift of the most changed metal within 4 Å at charge +1, with the hole, in eV", "methods_and_checks": ["Plane-wave PAW DFT in VASP 6.6.1, with the potentials In_d, Ga_d_GW, Zn, O and H, at 450 eV, in a periodic amorphous cell of about 72 metal atoms, made self-consistent at the one k-point (¼, ¼, ¼). Each run begins with a rough one in PBEsol, which in a charged cell gives a BRMIX warning, as it starts from neutral atoms. Every run is a single point at a structure that r²SCAN relaxed in our DFT code, in a cell that a learned potential had quenched. A defect's structure is a minimum from a search about one site. It needn't be the lowest there, nor its charge the stable one. The cell has one defect for about 100 O, and a uniform background cancels any charge. Its O are matched to the perfect film's by the least movement, which also names any vacant site, and a distance from the defect is from the nearest of that site and its H. r²SCAN and LAK are meta-GGAs, and HSE06 is a screened hybrid. A shift is a core electron's binding energy, as XPS sees it, less its element's mean in the perfect cell. An initial-state shift has no hole, and is that of the depth of r²SCAN's 1s level, for the metals too. A shift with the hole comes from the cost in total energy of taking an electron from one atom's O 1s, In 3d, Ga 2p or Zn 2p shell and out of the cell, while the valence electrons relax, without spin, and the atoms and the other core electrons are held. That cost less the 1s level's depth is set against its mean over eight O, or two atoms of that metal, drawn at random from the perfect cell, and the difference is added to the initial-state shift. A defect's cell is aligned with the perfect one on the levels of the half of the atoms that lie furthest from the defect. The atoms described are any hydroxyl's O, the nearest metal to any H on metal and, where electrons are trapped, the nearby metal or pair of metals whose spheres gain most s electrons in r²SCAN. Beside an H, those must also match the metals that hold the electrons in our DFT code. If that leaves no O or no metal, the most changed one is added, which is that within 4 Å whose 1s level the defect moves most, up or down. In, Ga and Zn count as bonded to O within 2.65, 2.35 and 2.5 Å, and to H within 2.45, 2.2 and 2.25, and H to O within 1.3. An initial-state shift can have the wrong sign beside a defect: in our first 450 or so defects, r²SCAN's hole added 0.4 to 1.0 eV at a hydroxyl, and took 0.3 to 1.0 eV from a metal with trapped electrons, 0.2 ± 0.1 from a hydride's metal and 0.1 ± 0.2 from an O beside a vacancy. Beside a charged defect that was alone, with no free carriers, the shifts would be roughly 0.2 eV higher for each positive charge and lower for each negative one, which can be 100% of them, and that isn't added. The few drawn atoms leave the zero of the shifts with a hole unsure by about 0.04 eV, or 8% of a shift of 0.5 eV. In five defects' cells, a cutoff of 600 eV or four k-points moved r²SCAN's shifts by at most 0.01 eV, or 2% of their mean size. Between gases, such shifts were within about 5% of those of PySCF with all electrons, though each metal had only two or three gases. No larger cell was tried, and no second code has repeated a film. Against hydroxyls' measured O 1s shifts in eight crystalline hydroxides and oxyhydroxides, r²SCAN's were 14% (0.16 eV) off on average, mostly too small, which passes our bar of 25%. LAK's and HSE06's were 12% off. In amorphous InGaZnO₄, ZnGa₂O₄ and ZnAl₂O₄, seven separations of O 1s from a metal's line, less the same in that metal's own oxide, were 92% (0.23 eV) off in r²SCAN, which misses that bar, though the sources themselves scatter by 0.1 to 0.3 eV. The shifts of metal–metal bonds in GaSe and InSe had the right sign and were 33% too small, but are too few for a test. No shift at a vacancy or a hydride was checked. Sites with no such form, which can be most of them, give no value. Two sites that lead to one form count once, and a quantity is over those that have it in all its methods. The methods share their atoms, so they can agree on a difference that is only the sample's scatter."], "members": [{"member": "In:Ga:Zn = 1:1:0, cooled at 10 K/ps", "note": "Over 13 values, with a standard error of about 0.08. In 2, the form leaves a lasting rearrangement of the film. In 1, the form lies over another that a wider search found at its site.", "r²SCAN": 0.3, "LAK": 0.3, "HSE06": 0.32}, {"member": "In:Ga:Zn = 2:2:1, cooled at 10 K/ps", "note": "Over 11 values, with a standard error of about 0.09. In 3, the form leaves a lasting rearrangement of the film.", "LAK": 0.4, "HSE06": 0.41}, {"member": "In:Ga:Zn = 1:1:1, cooled at 10 K/ps", "note": "Over 26 values, with a standard error of about 0.05. In 8, the form leaves a lasting rearrangement of the film. In 4, the form lies over another that a wider search found at its site.", "r²SCAN": 0.28, "LAK": 0.28, "HSE06": 0.3}, {"member": "In:Ga:Zn = 1:1:2, cooled at 30 K/ps", "note": "Over 11 values, with a standard error of about 0.06. In 1, the form leaves a lasting rearrangement of the film.", "HSE06": 0.26}, {"member": "In:Ga:Zn = 1:1:4, cooled at 10 K/ps", "note": "Over 4 values, with a standard error of about 0.12. In 1, the form leaves a lasting rearrangement of the film.", "r²SCAN": 0.35}]}, {"quantity": "the mean over a film of the Ga 2p shift of the nearest metal to an H on metal at charge −1, with the hole, in eV", "methods_and_checks": ["Plane-wave PAW DFT in VASP 6.6.1, with the potentials In_d, Ga_d_GW, Zn, O and H, at 450 eV, in a periodic amorphous cell of about 72 metal atoms, made self-consistent at the one k-point (¼, ¼, ¼). Each run begins with a rough one in PBEsol, which in a charged cell gives a BRMIX warning, as it starts from neutral atoms. Every run is a single point at a structure that r²SCAN relaxed in our DFT code, in a cell that a learned potential had quenched. A defect's structure is a minimum from a search about one site. It needn't be the lowest there, nor its charge the stable one. The cell has one defect for about 100 O, and a uniform background cancels any charge. Its O are matched to the perfect film's by the least movement, which also names any vacant site, and a distance from the defect is from the nearest of that site and its H. r²SCAN and LAK are meta-GGAs, and HSE06 is a screened hybrid. A shift is a core electron's binding energy, as XPS sees it, less its element's mean in the perfect cell. An initial-state shift has no hole, and is that of the depth of r²SCAN's 1s level, for the metals too. A shift with the hole comes from the cost in total energy of taking an electron from one atom's O 1s, In 3d, Ga 2p or Zn 2p shell and out of the cell, while the valence electrons relax, without spin, and the atoms and the other core electrons are held. That cost less the 1s level's depth is set against its mean over eight O, or two atoms of that metal, drawn at random from the perfect cell, and the difference is added to the initial-state shift. A defect's cell is aligned with the perfect one on the levels of the half of the atoms that lie furthest from the defect. The atoms described are any hydroxyl's O, the nearest metal to any H on metal and, where electrons are trapped, the nearby metal or pair of metals whose spheres gain most s electrons in r²SCAN. Beside an H, those must also match the metals that hold the electrons in our DFT code. If that leaves no O or no metal, the most changed one is added, which is that within 4 Å whose 1s level the defect moves most, up or down. In, Ga and Zn count as bonded to O within 2.65, 2.35 and 2.5 Å, and to H within 2.45, 2.2 and 2.25, and H to O within 1.3. An initial-state shift can have the wrong sign beside a defect: in our first 450 or so defects, r²SCAN's hole added 0.4 to 1.0 eV at a hydroxyl, and took 0.3 to 1.0 eV from a metal with trapped electrons, 0.2 ± 0.1 from a hydride's metal and 0.1 ± 0.2 from an O beside a vacancy. Beside a charged defect that was alone, with no free carriers, the shifts would be roughly 0.2 eV higher for each positive charge and lower for each negative one, which can be 100% of them, and that isn't added. The few drawn atoms leave the zero of the shifts with a hole unsure by about 0.04 eV, or 8% of a shift of 0.5 eV. In five defects' cells, a cutoff of 600 eV or four k-points moved r²SCAN's shifts by at most 0.01 eV, or 2% of their mean size. Between gases, such shifts were within about 5% of those of PySCF with all electrons, though each metal had only two or three gases. No larger cell was tried, and no second code has repeated a film. Against hydroxyls' measured O 1s shifts in eight crystalline hydroxides and oxyhydroxides, r²SCAN's were 14% (0.16 eV) off on average, mostly too small, which passes our bar of 25%. LAK's and HSE06's were 12% off. In amorphous InGaZnO₄, ZnGa₂O₄ and ZnAl₂O₄, seven separations of O 1s from a metal's line, less the same in that metal's own oxide, were 92% (0.23 eV) off in r²SCAN, which misses that bar, though the sources themselves scatter by 0.1 to 0.3 eV. The shifts of metal–metal bonds in GaSe and InSe had the right sign and were 33% too small, but are too few for a test. No shift at a vacancy or a hydride was checked. Sites with no such form, which can be most of them, give no value. Two sites that lead to one form count once, and a quantity is over those that have it in all its methods. The methods share their atoms, so they can agree on a difference that is only the sample's scatter."], "members": [{"member": "In:Ga:Zn = 1:1:0, cooled at 10 K/ps", "note": "Over 20 values, with a standard error of about 0.05. In 20, the form is of a sort that usually isn't the lowest at this charge. In 6, the form leaves a lasting rearrangement of the film.", "r²SCAN": -0.31, "LAK": -0.32, "HSE06": -0.32}, {"member": "In:Ga:Zn = 2:2:1, cooled at 10 K/ps", "note": "Over 10 values, with a standard error of about 0.08. In 10, the form is of a sort that usually isn't the lowest at this charge. In 4, the form leaves a lasting rearrangement of the film."}, {"member": "In:Ga:Zn = 1:1:1, cooled at 10 K/ps", "note": "Over 18 values, with a standard error of about 0.06. In 18, the form is of a sort that usually isn't the lowest at this charge. In 3, the form relaxes to another structure in HSE06. In 5, the form leaves a lasting rearrangement of the film. In 2, the form lies over another that a wider search found at its site."}, {"member": "In:Ga:Zn = 1:1:2, cooled at 30 K/ps", "note": "Over 9 values, with a standard error of about 0.05. In 9, the form is of a sort that usually isn't the lowest at this charge. In 3, the form leaves a lasting rearrangement of the film.", "LAK": -0.11}, {"member": "In:Ga:Zn = 1:1:4, cooled at 10 K/ps", "note": "Over 4 values, with a standard error of about 0.17. In 2, the form leaves a lasting rearrangement of the film. In 4, the form is of a sort that usually isn't the lowest at this charge."}]}, {"quantity": "the mean over a film of the In 3d shift of a metal with a share of the trapped electrons at charge −1 (with two electrons trapped on metals), with the hole, in eV", "methods_and_checks": ["Plane-wave PAW DFT in VASP 6.6.1, with the potentials In_d, Ga_d_GW, Zn, O and H, at 450 eV, in a periodic amorphous cell of about 72 metal atoms, made self-consistent at the one k-point (¼, ¼, ¼). Each run begins with a rough one in PBEsol, which in a charged cell gives a BRMIX warning, as it starts from neutral atoms. Every run is a single point at a structure that r²SCAN relaxed in our DFT code, in a cell that a learned potential had quenched. A defect's structure is a minimum from a search about one site. It needn't be the lowest there, nor its charge the stable one. The cell has one defect for about 100 O, and a uniform background cancels any charge. Its O are matched to the perfect film's by the least movement, which also names any vacant site, and a distance from the defect is from the nearest of that site and its H. r²SCAN and LAK are meta-GGAs, and HSE06 is a screened hybrid. A shift is a core electron's binding energy, as XPS sees it, less its element's mean in the perfect cell. An initial-state shift has no hole, and is that of the depth of r²SCAN's 1s level, for the metals too. A shift with the hole comes from the cost in total energy of taking an electron from one atom's O 1s, In 3d, Ga 2p or Zn 2p shell and out of the cell, while the valence electrons relax, without spin, and the atoms and the other core electrons are held. That cost less the 1s level's depth is set against its mean over eight O, or two atoms of that metal, drawn at random from the perfect cell, and the difference is added to the initial-state shift. A defect's cell is aligned with the perfect one on the levels of the half of the atoms that lie furthest from the defect. The atoms described are any hydroxyl's O, the nearest metal to any H on metal and, where electrons are trapped, the nearby metal or pair of metals whose spheres gain most s electrons in r²SCAN. Beside an H, those must also match the metals that hold the electrons in our DFT code. If that leaves no O or no metal, the most changed one is added, which is that within 4 Å whose 1s level the defect moves most, up or down. In, Ga and Zn count as bonded to O within 2.65, 2.35 and 2.5 Å, and to H within 2.45, 2.2 and 2.25, and H to O within 1.3. An initial-state shift can have the wrong sign beside a defect: in our first 450 or so defects, r²SCAN's hole added 0.4 to 1.0 eV at a hydroxyl, and took 0.3 to 1.0 eV from a metal with trapped electrons, 0.2 ± 0.1 from a hydride's metal and 0.1 ± 0.2 from an O beside a vacancy. Beside a charged defect that was alone, with no free carriers, the shifts would be roughly 0.2 eV higher for each positive charge and lower for each negative one, which can be 100% of them, and that isn't added. The few drawn atoms leave the zero of the shifts with a hole unsure by about 0.04 eV, or 8% of a shift of 0.5 eV. In five defects' cells, a cutoff of 600 eV or four k-points moved r²SCAN's shifts by at most 0.01 eV, or 2% of their mean size. Between gases, such shifts were within about 5% of those of PySCF with all electrons, though each metal had only two or three gases. No larger cell was tried, and no second code has repeated a film. Against hydroxyls' measured O 1s shifts in eight crystalline hydroxides and oxyhydroxides, r²SCAN's were 14% (0.16 eV) off on average, mostly too small, which passes our bar of 25%. LAK's and HSE06's were 12% off. In amorphous InGaZnO₄, ZnGa₂O₄ and ZnAl₂O₄, seven separations of O 1s from a metal's line, less the same in that metal's own oxide, were 92% (0.23 eV) off in r²SCAN, which misses that bar, though the sources themselves scatter by 0.1 to 0.3 eV. The shifts of metal–metal bonds in GaSe and InSe had the right sign and were 33% too small, but are too few for a test. No shift at a vacancy or a hydride was checked. Sites with no such form, which can be most of them, give no value. Two sites that lead to one form count once, and a quantity is over those that have it in all its methods. The methods share their atoms, so they can agree on a difference that is only the sample's scatter."], "members": [{"member": "In:Ga:Zn = 1:1:0, cooled at 10 K/ps", "note": "Over 47 values, with a standard error of about 0.04. In 33, the form leaves a lasting rearrangement of the film. In 47, the form is of a sort that in HSE06 is almost never as stable as charge +1, except in Ga-rich films with no In. In 13, the form is shallow in r²SCAN, and may ionise in a larger cell. In 3, the form relaxes to another structure in HSE06. In 5, the form lies over another that a wider search found at its site.", "r²SCAN": -0.44, "LAK": -0.45, "HSE06": -0.48}, {"member": "In:Ga:Zn = 2:2:1, cooled at 10 K/ps", "note": "Over 40 values, with a standard error of about 0.04. In 13, the form is shallow in r²SCAN, and may ionise in a larger cell. In 40, the form is of a sort that in HSE06 is almost never as stable as charge +1, except in Ga-rich films with no In. In 15, the form leaves a lasting rearrangement of the film. In 9, the form lies over another that a wider search found at its site. In 5, the form relaxes to another structure in HSE06.", "LAK": -0.41, "HSE06": -0.44}, {"member": "In:Ga:Zn = 1:1:1, cooled at 10 K/ps", "note": "Over 68 values, with a standard error of about 0.04. In 32, the form is shallow in r²SCAN, and may ionise in a larger cell. In 48, the form leaves a lasting rearrangement of the film. In 15, the form lies over another that a wider search found at its site. In 68, the form is of a sort that in HSE06 is almost never as stable as charge +1, except in Ga-rich films with no In. In 6, the form relaxes to another structure in HSE06.", "r²SCAN": -0.45, "LAK": -0.46, "HSE06": -0.53}, {"member": "In:Ga:Zn = 1:1:2, cooled at 30 K/ps", "note": "Over 29 values, with a standard error of about 0.06. In 18, the form leaves a lasting rearrangement of the film. In 29, the form is of a sort that in HSE06 is almost never as stable as charge +1, except in Ga-rich films with no In. In 1, the form relaxes to another structure in HSE06. In 18, the form is shallow in r²SCAN, and may ionise in a larger cell. In 7, the form lies over another that a wider search found at its site.", "r²SCAN": -0.51, "LAK": -0.52, "HSE06": -0.59}, {"member": "In:Ga:Zn = 1:1:4, cooled at 10 K/ps", "note": "Over 26 values, with a standard error of about 0.05. In 12, the form is shallow in r²SCAN, and may ionise in a larger cell. In 26, the form is of a sort that in HSE06 is almost never as stable as charge +1, except in Ga-rich films with no In. In 13, the form leaves a lasting rearrangement of the film. In 5, the form lies over another that a wider search found at its site. In 1, the form relaxes to another structure in HSE06.", "r²SCAN": -0.44, "LAK": -0.47, "HSE06": -0.5}]}, {"quantity": "the mean over a film of the In 3d shift of the most changed metal within 4 Å at charge +1, with the hole, in eV", "methods_and_checks": ["Plane-wave PAW DFT in VASP 6.6.1, with the potentials In_d, Ga_d_GW, Zn, O and H, at 450 eV, in a periodic amorphous cell of about 72 metal atoms, made self-consistent at the one k-point (¼, ¼, ¼). Each run begins with a rough one in PBEsol, which in a charged cell gives a BRMIX warning, as it starts from neutral atoms. Every run is a single point at a structure that r²SCAN relaxed in our DFT code, in a cell that a learned potential had quenched. A defect's structure is a minimum from a search about one site. It needn't be the lowest there, nor its charge the stable one. The cell has one defect for about 100 O, and a uniform background cancels any charge. Its O are matched to the perfect film's by the least movement, which also names any vacant site, and a distance from the defect is from the nearest of that site and its H. r²SCAN and LAK are meta-GGAs, and HSE06 is a screened hybrid. A shift is a core electron's binding energy, as XPS sees it, less its element's mean in the perfect cell. An initial-state shift has no hole, and is that of the depth of r²SCAN's 1s level, for the metals too. A shift with the hole comes from the cost in total energy of taking an electron from one atom's O 1s, In 3d, Ga 2p or Zn 2p shell and out of the cell, while the valence electrons relax, without spin, and the atoms and the other core electrons are held. That cost less the 1s level's depth is set against its mean over eight O, or two atoms of that metal, drawn at random from the perfect cell, and the difference is added to the initial-state shift. A defect's cell is aligned with the perfect one on the levels of the half of the atoms that lie furthest from the defect. The atoms described are any hydroxyl's O, the nearest metal to any H on metal and, where electrons are trapped, the nearby metal or pair of metals whose spheres gain most s electrons in r²SCAN. Beside an H, those must also match the metals that hold the electrons in our DFT code. If that leaves no O or no metal, the most changed one is added, which is that within 4 Å whose 1s level the defect moves most, up or down. In, Ga and Zn count as bonded to O within 2.65, 2.35 and 2.5 Å, and to H within 2.45, 2.2 and 2.25, and H to O within 1.3. An initial-state shift can have the wrong sign beside a defect: in our first 450 or so defects, r²SCAN's hole added 0.4 to 1.0 eV at a hydroxyl, and took 0.3 to 1.0 eV from a metal with trapped electrons, 0.2 ± 0.1 from a hydride's metal and 0.1 ± 0.2 from an O beside a vacancy. Beside a charged defect that was alone, with no free carriers, the shifts would be roughly 0.2 eV higher for each positive charge and lower for each negative one, which can be 100% of them, and that isn't added. The few drawn atoms leave the zero of the shifts with a hole unsure by about 0.04 eV, or 8% of a shift of 0.5 eV. In five defects' cells, a cutoff of 600 eV or four k-points moved r²SCAN's shifts by at most 0.01 eV, or 2% of their mean size. Between gases, such shifts were within about 5% of those of PySCF with all electrons, though each metal had only two or three gases. No larger cell was tried, and no second code has repeated a film. Against hydroxyls' measured O 1s shifts in eight crystalline hydroxides and oxyhydroxides, r²SCAN's were 14% (0.16 eV) off on average, mostly too small, which passes our bar of 25%. LAK's and HSE06's were 12% off. In amorphous InGaZnO₄, ZnGa₂O₄ and ZnAl₂O₄, seven separations of O 1s from a metal's line, less the same in that metal's own oxide, were 92% (0.23 eV) off in r²SCAN, which misses that bar, though the sources themselves scatter by 0.1 to 0.3 eV. The shifts of metal–metal bonds in GaSe and InSe had the right sign and were 33% too small, but are too few for a test. No shift at a vacancy or a hydride was checked. Sites with no such form, which can be most of them, give no value. Two sites that lead to one form count once, and a quantity is over those that have it in all its methods. The methods share their atoms, so they can agree on a difference that is only the sample's scatter."], "members": [{"member": "In:Ga:Zn = 1:1:0, cooled at 10 K/ps", "note": "Over 19 values, with a standard error of about 0.06. In 2, the form lies over another that a wider search found at its site. In 7, the form leaves a lasting rearrangement of the film.", "r²SCAN": 0.3, "LAK": 0.31, "HSE06": 0.32}, {"member": "In:Ga:Zn = 2:2:1, cooled at 10 K/ps", "note": "Over 11 values, with a standard error of about 0.09. In 5, the form leaves a lasting rearrangement of the film. In 3, the form lies over another that a wider search found at its site.", "HSE06": 0.26}, {"member": "In:Ga:Zn = 1:1:1, cooled at 10 K/ps", "note": "Over 13 values, with a standard error of about 0.09. In 4, the form leaves a lasting rearrangement of the film. In 1, the form lies over another that a wider search found at its site.", "r²SCAN": 0.11, "HSE06": 0.11}, {"member": "In:Ga:Zn = 1:1:2, cooled at 30 K/ps", "note": "Over 6 values, with a standard error of about 0.10. In 2, the form leaves a lasting rearrangement of the film."}, {"member": "In:Ga:Zn = 1:1:4, cooled at 10 K/ps", "note": "Over 5 values, with a standard error of about 0.14. In 5, the form leaves a lasting rearrangement of the film.", "LAK": 0.42, "HSE06": 0.41}]}, {"quantity": "the mean over a film of the In 3d shift of the nearest metal to an H on metal at charge −1, with the hole, in eV", "methods_and_checks": ["Plane-wave PAW DFT in VASP 6.6.1, with the potentials In_d, Ga_d_GW, Zn, O and H, at 450 eV, in a periodic amorphous cell of about 72 metal atoms, made self-consistent at the one k-point (¼, ¼, ¼). Each run begins with a rough one in PBEsol, which in a charged cell gives a BRMIX warning, as it starts from neutral atoms. Every run is a single point at a structure that r²SCAN relaxed in our DFT code, in a cell that a learned potential had quenched. A defect's structure is a minimum from a search about one site. It needn't be the lowest there, nor its charge the stable one. The cell has one defect for about 100 O, and a uniform background cancels any charge. Its O are matched to the perfect film's by the least movement, which also names any vacant site, and a distance from the defect is from the nearest of that site and its H. r²SCAN and LAK are meta-GGAs, and HSE06 is a screened hybrid. A shift is a core electron's binding energy, as XPS sees it, less its element's mean in the perfect cell. An initial-state shift has no hole, and is that of the depth of r²SCAN's 1s level, for the metals too. A shift with the hole comes from the cost in total energy of taking an electron from one atom's O 1s, In 3d, Ga 2p or Zn 2p shell and out of the cell, while the valence electrons relax, without spin, and the atoms and the other core electrons are held. That cost less the 1s level's depth is set against its mean over eight O, or two atoms of that metal, drawn at random from the perfect cell, and the difference is added to the initial-state shift. A defect's cell is aligned with the perfect one on the levels of the half of the atoms that lie furthest from the defect. The atoms described are any hydroxyl's O, the nearest metal to any H on metal and, where electrons are trapped, the nearby metal or pair of metals whose spheres gain most s electrons in r²SCAN. Beside an H, those must also match the metals that hold the electrons in our DFT code. If that leaves no O or no metal, the most changed one is added, which is that within 4 Å whose 1s level the defect moves most, up or down. In, Ga and Zn count as bonded to O within 2.65, 2.35 and 2.5 Å, and to H within 2.45, 2.2 and 2.25, and H to O within 1.3. An initial-state shift can have the wrong sign beside a defect: in our first 450 or so defects, r²SCAN's hole added 0.4 to 1.0 eV at a hydroxyl, and took 0.3 to 1.0 eV from a metal with trapped electrons, 0.2 ± 0.1 from a hydride's metal and 0.1 ± 0.2 from an O beside a vacancy. Beside a charged defect that was alone, with no free carriers, the shifts would be roughly 0.2 eV higher for each positive charge and lower for each negative one, which can be 100% of them, and that isn't added. The few drawn atoms leave the zero of the shifts with a hole unsure by about 0.04 eV, or 8% of a shift of 0.5 eV. In five defects' cells, a cutoff of 600 eV or four k-points moved r²SCAN's shifts by at most 0.01 eV, or 2% of their mean size. Between gases, such shifts were within about 5% of those of PySCF with all electrons, though each metal had only two or three gases. No larger cell was tried, and no second code has repeated a film. Against hydroxyls' measured O 1s shifts in eight crystalline hydroxides and oxyhydroxides, r²SCAN's were 14% (0.16 eV) off on average, mostly too small, which passes our bar of 25%. LAK's and HSE06's were 12% off. In amorphous InGaZnO₄, ZnGa₂O₄ and ZnAl₂O₄, seven separations of O 1s from a metal's line, less the same in that metal's own oxide, were 92% (0.23 eV) off in r²SCAN, which misses that bar, though the sources themselves scatter by 0.1 to 0.3 eV. The shifts of metal–metal bonds in GaSe and InSe had the right sign and were 33% too small, but are too few for a test. No shift at a vacancy or a hydride was checked. Sites with no such form, which can be most of them, give no value. Two sites that lead to one form count once, and a quantity is over those that have it in all its methods. The methods share their atoms, so they can agree on a difference that is only the sample's scatter."], "members": [{"member": "In:Ga:Zn = 1:1:0, cooled at 10 K/ps", "note": "Over 12 values, with a standard error of about 0.10. In 12, the form is of a sort that usually isn't the lowest at this charge. In 4, the form leaves a lasting rearrangement of the film."}, {"member": "In:Ga:Zn = 2:2:1, cooled at 10 K/ps", "note": "Over 15 values, with a standard error of about 0.07. In 15, the form is of a sort that usually isn't the lowest at this charge. In 5, the form leaves a lasting rearrangement of the film. In 1, the form relaxes to another structure in HSE06."}, {"member": "In:Ga:Zn = 1:1:1, cooled at 10 K/ps", "note": "Over 17 values, with a standard error of about 0.05. In 1, the form lies over another that a wider search found at its site. In 17, the form is of a sort that usually isn't the lowest at this charge. In 8, the form leaves a lasting rearrangement of the film.", "r²SCAN": -0.05, "LAK": -0.04, "HSE06": -0.06}]}, {"quantity": "the mean over a film of the O 1s shift of a hydroxyl's O at charge +1, with the hole, in eV", "methods_and_checks": ["Plane-wave PAW DFT in VASP 6.6.1, with the potentials In_d, Ga_d_GW, Zn, O and H, at 450 eV, in a periodic amorphous cell of about 72 metal atoms, made self-consistent at the one k-point (¼, ¼, ¼). Each run begins with a rough one in PBEsol, which in a charged cell gives a BRMIX warning, as it starts from neutral atoms. Every run is a single point at a structure that r²SCAN relaxed in our DFT code, in a cell that a learned potential had quenched. A defect's structure is a minimum from a search about one site. It needn't be the lowest there, nor its charge the stable one. The cell has one defect for about 100 O, and a uniform background cancels any charge. Its O are matched to the perfect film's by the least movement, which also names any vacant site, and a distance from the defect is from the nearest of that site and its H. r²SCAN and LAK are meta-GGAs, and HSE06 is a screened hybrid. A shift is a core electron's binding energy, as XPS sees it, less its element's mean in the perfect cell. An initial-state shift has no hole, and is that of the depth of r²SCAN's 1s level, for the metals too. A shift with the hole comes from the cost in total energy of taking an electron from one atom's O 1s, In 3d, Ga 2p or Zn 2p shell and out of the cell, while the valence electrons relax, without spin, and the atoms and the other core electrons are held. That cost less the 1s level's depth is set against its mean over eight O, or two atoms of that metal, drawn at random from the perfect cell, and the difference is added to the initial-state shift. A defect's cell is aligned with the perfect one on the levels of the half of the atoms that lie furthest from the defect. The atoms described are any hydroxyl's O, the nearest metal to any H on metal and, where electrons are trapped, the nearby metal or pair of metals whose spheres gain most s electrons in r²SCAN. Beside an H, those must also match the metals that hold the electrons in our DFT code. If that leaves no O or no metal, the most changed one is added, which is that within 4 Å whose 1s level the defect moves most, up or down. In, Ga and Zn count as bonded to O within 2.65, 2.35 and 2.5 Å, and to H within 2.45, 2.2 and 2.25, and H to O within 1.3. An initial-state shift can have the wrong sign beside a defect: in our first 450 or so defects, r²SCAN's hole added 0.4 to 1.0 eV at a hydroxyl, and took 0.3 to 1.0 eV from a metal with trapped electrons, 0.2 ± 0.1 from a hydride's metal and 0.1 ± 0.2 from an O beside a vacancy. Beside a charged defect that was alone, with no free carriers, the shifts would be roughly 0.2 eV higher for each positive charge and lower for each negative one, which can be 100% of them, and that isn't added. The few drawn atoms leave the zero of the shifts with a hole unsure by about 0.04 eV, or 8% of a shift of 0.5 eV. In five defects' cells, a cutoff of 600 eV or four k-points moved r²SCAN's shifts by at most 0.01 eV, or 2% of their mean size. Between gases, such shifts were within about 5% of those of PySCF with all electrons, though each metal had only two or three gases. No larger cell was tried, and no second code has repeated a film. Against hydroxyls' measured O 1s shifts in eight crystalline hydroxides and oxyhydroxides, r²SCAN's were 14% (0.16 eV) off on average, mostly too small, which passes our bar of 25%. LAK's and HSE06's were 12% off. In amorphous InGaZnO₄, ZnGa₂O₄ and ZnAl₂O₄, seven separations of O 1s from a metal's line, less the same in that metal's own oxide, were 92% (0.23 eV) off in r²SCAN, which misses that bar, though the sources themselves scatter by 0.1 to 0.3 eV. The shifts of metal–metal bonds in GaSe and InSe had the right sign and were 33% too small, but are too few for a test. No shift at a vacancy or a hydride was checked. Sites with no such form, which can be most of them, give no value. Two sites that lead to one form count once, and a quantity is over those that have it in all its methods. The methods share their atoms, so they can agree on a difference that is only the sample's scatter."], "members": [{"member": "In:Ga:Zn = 1:1:0, cooled at 10 K/ps", "note": "Over 32 values, with a standard error of about 0.06. In 3, the form lies over another that a wider search found at its site. In 9, the form leaves a lasting rearrangement of the film.", "r²SCAN": 1.36, "LAK": 1.49, "HSE06": 1.37}, {"member": "In:Ga:Zn = 2:2:1, cooled at 10 K/ps", "note": "Over 33 values, with a standard error of about 0.07. In 10, the form leaves a lasting rearrangement of the film. In 3, the form lies over another that a wider search found at its site.", "r²SCAN": 1.37, "LAK": 1.5, "HSE06": 1.38}, {"member": "In:Ga:Zn = 1:1:1, cooled at 10 K/ps", "note": "Over 66 values, with a standard error of about 0.05. In 13, the form lies over another that a wider search found at its site. In 21, the form leaves a lasting rearrangement of the film. In 1, the form relaxes to another structure in HSE06.", "r²SCAN": 1.4, "LAK": 1.53, "HSE06": 1.41}, {"member": "In:Ga:Zn = 1:1:2, cooled at 30 K/ps", "note": "Over 34 values, with a standard error of about 0.07. In 3, the form lies over another that a wider search found at its site. In 7, the form leaves a lasting rearrangement of the film.", "r²SCAN": 1.53, "LAK": 1.67, "HSE06": 1.57}, {"member": "In:Ga:Zn = 1:1:4, cooled at 10 K/ps", "note": "Over 23 values, with a standard error of about 0.10. In 12, the form leaves a lasting rearrangement of the film. In 1, the form lies over another that a wider search found at its site.", "r²SCAN": 1.42, "LAK": 1.55, "HSE06": 1.45}], "agreement": {"all methods": {"on_each_member's_sign": {"agree": 5, "disagree": 0}, "on_each_pair's_order": {"agree": 2, "disagree": 0, "too_close_to_tell": 8}}, "LAK against r²SCAN": {"on_each_member's_sign": {"agree": 5, "disagree": 0}, "on_each_pair's_order": {"agree": 2, "disagree": 0, "too_close_to_tell": 8}, "mean_difference": 0.132, "mean_absolute_difference_as_percent_of_the_mean_size": 9.3, "mean_absolute_difference_in_changes_between_members_as_percent_of_their_mean_size": null}, "HSE06 against r²SCAN": {"on_each_member's_sign": {"agree": 5, "disagree": 0}, "on_each_pair's_order": {"agree": 2, "disagree": 0, "too_close_to_tell": 8}, "mean_difference": 0.02, "mean_absolute_difference_as_percent_of_the_mean_size": 1.4, "mean_absolute_difference_in_changes_between_members_as_percent_of_their_mean_size": null}}}, {"quantity": "the mean over a film of the O 1s shift of a hydroxyl's O at charge −1 (with two electrons trapped on metals), with the hole, in eV", "methods_and_checks": ["Plane-wave PAW DFT in VASP 6.6.1, with the potentials In_d, Ga_d_GW, Zn, O and H, at 450 eV, in a periodic amorphous cell of about 72 metal atoms, made self-consistent at the one k-point (¼, ¼, ¼). Each run begins with a rough one in PBEsol, which in a charged cell gives a BRMIX warning, as it starts from neutral atoms. Every run is a single point at a structure that r²SCAN relaxed in our DFT code, in a cell that a learned potential had quenched. A defect's structure is a minimum from a search about one site. It needn't be the lowest there, nor its charge the stable one. The cell has one defect for about 100 O, and a uniform background cancels any charge. Its O are matched to the perfect film's by the least movement, which also names any vacant site, and a distance from the defect is from the nearest of that site and its H. r²SCAN and LAK are meta-GGAs, and HSE06 is a screened hybrid. A shift is a core electron's binding energy, as XPS sees it, less its element's mean in the perfect cell. An initial-state shift has no hole, and is that of the depth of r²SCAN's 1s level, for the metals too. A shift with the hole comes from the cost in total energy of taking an electron from one atom's O 1s, In 3d, Ga 2p or Zn 2p shell and out of the cell, while the valence electrons relax, without spin, and the atoms and the other core electrons are held. That cost less the 1s level's depth is set against its mean over eight O, or two atoms of that metal, drawn at random from the perfect cell, and the difference is added to the initial-state shift. A defect's cell is aligned with the perfect one on the levels of the half of the atoms that lie furthest from the defect. The atoms described are any hydroxyl's O, the nearest metal to any H on metal and, where electrons are trapped, the nearby metal or pair of metals whose spheres gain most s electrons in r²SCAN. Beside an H, those must also match the metals that hold the electrons in our DFT code. If that leaves no O or no metal, the most changed one is added, which is that within 4 Å whose 1s level the defect moves most, up or down. In, Ga and Zn count as bonded to O within 2.65, 2.35 and 2.5 Å, and to H within 2.45, 2.2 and 2.25, and H to O within 1.3. An initial-state shift can have the wrong sign beside a defect: in our first 450 or so defects, r²SCAN's hole added 0.4 to 1.0 eV at a hydroxyl, and took 0.3 to 1.0 eV from a metal with trapped electrons, 0.2 ± 0.1 from a hydride's metal and 0.1 ± 0.2 from an O beside a vacancy. Beside a charged defect that was alone, with no free carriers, the shifts would be roughly 0.2 eV higher for each positive charge and lower for each negative one, which can be 100% of them, and that isn't added. The few drawn atoms leave the zero of the shifts with a hole unsure by about 0.04 eV, or 8% of a shift of 0.5 eV. In five defects' cells, a cutoff of 600 eV or four k-points moved r²SCAN's shifts by at most 0.01 eV, or 2% of their mean size. Between gases, such shifts were within about 5% of those of PySCF with all electrons, though each metal had only two or three gases. No larger cell was tried, and no second code has repeated a film. Against hydroxyls' measured O 1s shifts in eight crystalline hydroxides and oxyhydroxides, r²SCAN's were 14% (0.16 eV) off on average, mostly too small, which passes our bar of 25%. LAK's and HSE06's were 12% off. In amorphous InGaZnO₄, ZnGa₂O₄ and ZnAl₂O₄, seven separations of O 1s from a metal's line, less the same in that metal's own oxide, were 92% (0.23 eV) off in r²SCAN, which misses that bar, though the sources themselves scatter by 0.1 to 0.3 eV. The shifts of metal–metal bonds in GaSe and InSe had the right sign and were 33% too small, but are too few for a test. No shift at a vacancy or a hydride was checked. Sites with no such form, which can be most of them, give no value. Two sites that lead to one form count once, and a quantity is over those that have it in all its methods. The methods share their atoms, so they can agree on a difference that is only the sample's scatter."], "members": [{"member": "In:Ga:Zn = 1:1:0, cooled at 10 K/ps", "note": "Over 32 values, with a standard error of about 0.09. In 23, the form leaves a lasting rearrangement of the film. In 32, the form is of a sort that in HSE06 is almost never as stable as charge +1, except in Ga-rich films with no In. In 10, the form is shallow in r²SCAN, and may ionise in a larger cell. In 2, the form relaxes to another structure in HSE06. In 4, the form lies over another that a wider search found at its site.", "r²SCAN": 1.02, "LAK": 1.12, "HSE06": 1.0}, {"member": "In:Ga:Zn = 2:2:1, cooled at 10 K/ps", "note": "Over 33 values, with a standard error of about 0.09. In 10, the form is shallow in r²SCAN, and may ionise in a larger cell. In 33, the form is of a sort that in HSE06 is almost never as stable as charge +1, except in Ga-rich films with no In. In 14, the form leaves a lasting rearrangement of the film. In 7, the form lies over another that a wider search found at its site. In 4, the form relaxes to another structure in HSE06.", "r²SCAN": 0.98, "LAK": 1.09, "HSE06": 0.97}, {"member": "In:Ga:Zn = 1:1:1, cooled at 10 K/ps", "note": "Over 64 values, with a standard error of about 0.06. In 30, the form is shallow in r²SCAN, and may ionise in a larger cell. In 41, the form leaves a lasting rearrangement of the film. In 15, the form lies over another that a wider search found at its site. In 64, the form is of a sort that in HSE06 is almost never as stable as charge +1, except in Ga-rich films with no In. In 4, the form relaxes to another structure in HSE06.", "r²SCAN": 1.1, "LAK": 1.21, "HSE06": 1.08}, {"member": "In:Ga:Zn = 1:1:2, cooled at 30 K/ps", "note": "Over 33 values, with a standard error of about 0.08. In 20, the form leaves a lasting rearrangement of the film. In 33, the form is of a sort that in HSE06 is almost never as stable as charge +1, except in Ga-rich films with no In. In 1, the form relaxes to another structure in HSE06. In 17, the form is shallow in r²SCAN, and may ionise in a larger cell. In 8, the form lies over another that a wider search found at its site.", "r²SCAN": 1.05, "LAK": 1.15, "HSE06": 1.04}, {"member": "In:Ga:Zn = 1:1:4, cooled at 10 K/ps", "note": "Over 26 values, with a standard error of about 0.11. In 16, the form is shallow in r²SCAN, and may ionise in a larger cell. In 26, the form is of a sort that in HSE06 is almost never as stable as charge +1, except in Ga-rich films with no In. In 13, the form leaves a lasting rearrangement of the film. In 4, the form lies over another that a wider search found at its site. In 2, the form relaxes to another structure in HSE06.", "r²SCAN": 1.06, "LAK": 1.16, "HSE06": 1.05}], "agreement": {"all methods": {"on_each_member's_sign": {"agree": 5, "disagree": 0}, "on_each_pair's_order": {"agree": 0, "disagree": 0}}, "LAK against r²SCAN": {"on_each_member's_sign": {"agree": 5, "disagree": 0}, "on_each_pair's_order": {"agree": 0, "disagree": 0}, "mean_difference": 0.104, "mean_absolute_difference_in_changes_between_members_as_percent_of_their_mean_size": null}, "HSE06 against r²SCAN": {"on_each_member's_sign": {"agree": 5, "disagree": 0}, "on_each_pair's_order": {"agree": 0, "disagree": 0}, "mean_difference": -0.014, "mean_absolute_difference_as_percent_of_the_mean_size": 1.3, "mean_absolute_difference_in_changes_between_members_as_percent_of_their_mean_size": null}}}, {"quantity": "the mean over a film of the O 1s shift of the most changed O within 4 Å at charge −1, with the hole, in eV", "methods_and_checks": ["Plane-wave PAW DFT in VASP 6.6.1, with the potentials In_d, Ga_d_GW, Zn, O and H, at 450 eV, in a periodic amorphous cell of about 72 metal atoms, made self-consistent at the one k-point (¼, ¼, ¼). Each run begins with a rough one in PBEsol, which in a charged cell gives a BRMIX warning, as it starts from neutral atoms. Every run is a single point at a structure that r²SCAN relaxed in our DFT code, in a cell that a learned potential had quenched. A defect's structure is a minimum from a search about one site. It needn't be the lowest there, nor its charge the stable one. The cell has one defect for about 100 O, and a uniform background cancels any charge. Its O are matched to the perfect film's by the least movement, which also names any vacant site, and a distance from the defect is from the nearest of that site and its H. r²SCAN and LAK are meta-GGAs, and HSE06 is a screened hybrid. A shift is a core electron's binding energy, as XPS sees it, less its element's mean in the perfect cell. An initial-state shift has no hole, and is that of the depth of r²SCAN's 1s level, for the metals too. A shift with the hole comes from the cost in total energy of taking an electron from one atom's O 1s, In 3d, Ga 2p or Zn 2p shell and out of the cell, while the valence electrons relax, without spin, and the atoms and the other core electrons are held. That cost less the 1s level's depth is set against its mean over eight O, or two atoms of that metal, drawn at random from the perfect cell, and the difference is added to the initial-state shift. A defect's cell is aligned with the perfect one on the levels of the half of the atoms that lie furthest from the defect. The atoms described are any hydroxyl's O, the nearest metal to any H on metal and, where electrons are trapped, the nearby metal or pair of metals whose spheres gain most s electrons in r²SCAN. Beside an H, those must also match the metals that hold the electrons in our DFT code. If that leaves no O or no metal, the most changed one is added, which is that within 4 Å whose 1s level the defect moves most, up or down. In, Ga and Zn count as bonded to O within 2.65, 2.35 and 2.5 Å, and to H within 2.45, 2.2 and 2.25, and H to O within 1.3. An initial-state shift can have the wrong sign beside a defect: in our first 450 or so defects, r²SCAN's hole added 0.4 to 1.0 eV at a hydroxyl, and took 0.3 to 1.0 eV from a metal with trapped electrons, 0.2 ± 0.1 from a hydride's metal and 0.1 ± 0.2 from an O beside a vacancy. Beside a charged defect that was alone, with no free carriers, the shifts would be roughly 0.2 eV higher for each positive charge and lower for each negative one, which can be 100% of them, and that isn't added. The few drawn atoms leave the zero of the shifts with a hole unsure by about 0.04 eV, or 8% of a shift of 0.5 eV. In five defects' cells, a cutoff of 600 eV or four k-points moved r²SCAN's shifts by at most 0.01 eV, or 2% of their mean size. Between gases, such shifts were within about 5% of those of PySCF with all electrons, though each metal had only two or three gases. No larger cell was tried, and no second code has repeated a film. Against hydroxyls' measured O 1s shifts in eight crystalline hydroxides and oxyhydroxides, r²SCAN's were 14% (0.16 eV) off on average, mostly too small, which passes our bar of 25%. LAK's and HSE06's were 12% off. In amorphous InGaZnO₄, ZnGa₂O₄ and ZnAl₂O₄, seven separations of O 1s from a metal's line, less the same in that metal's own oxide, were 92% (0.23 eV) off in r²SCAN, which misses that bar, though the sources themselves scatter by 0.1 to 0.3 eV. The shifts of metal–metal bonds in GaSe and InSe had the right sign and were 33% too small, but are too few for a test. No shift at a vacancy or a hydride was checked. Sites with no such form, which can be most of them, give no value. Two sites that lead to one form count once, and a quantity is over those that have it in all its methods. The methods share their atoms, so they can agree on a difference that is only the sample's scatter."], "members": [{"member": "In:Ga:Zn = 1:1:0, cooled at 10 K/ps", "note": "Over 32 values, with a standard error of about 0.07. In 32, the form is of a sort that usually isn't the lowest at this charge. In 10, the form leaves a lasting rearrangement of the film."}, {"member": "In:Ga:Zn = 2:2:1, cooled at 10 K/ps", "note": "Over 32 values, with a standard error of about 0.08. In 32, the form is of a sort that usually isn't the lowest at this charge. In 12, the form leaves a lasting rearrangement of the film. In 1, the form relaxes to another structure in HSE06."}, {"member": "In:Ga:Zn = 1:1:1, cooled at 10 K/ps", "note": "Over 66 values, with a standard error of about 0.06. In 5, the form lies over another that a wider search found at its site. In 66, the form is of a sort that usually isn't the lowest at this charge. In 22, the form leaves a lasting rearrangement of the film. In 3, the form relaxes to another structure in HSE06.", "r²SCAN": -0.31, "LAK": -0.32, "HSE06": -0.32}, {"member": "In:Ga:Zn = 1:1:2, cooled at 30 K/ps", "note": "Over 33 values, with a standard error of about 0.07. In 33, the form is of a sort that usually isn't the lowest at this charge. In 13, the form leaves a lasting rearrangement of the film. In 1, the form lies over another that a wider search found at its site."}, {"member": "In:Ga:Zn = 1:1:4, cooled at 10 K/ps", "note": "Over 24 values, with a standard error of about 0.10. In 24, the form is of a sort that usually isn't the lowest at this charge. In 7, the form leaves a lasting rearrangement of the film."}]}, {"quantity": "the mean over a film of the change from the perfect film in the mean initial-state shift of the O other than a hydroxyl's within 4 Å of the defect at charge +1, in eV", "methods_and_checks": ["Plane-wave PAW DFT in VASP 6.6.1, with the potentials In_d, Ga_d_GW, Zn, O and H, at 450 eV, in a periodic amorphous cell of about 72 metal atoms, made self-consistent at the one k-point (¼, ¼, ¼). Each run begins with a rough one in PBEsol, which in a charged cell gives a BRMIX warning, as it starts from neutral atoms. Every run is a single point at a structure that r²SCAN relaxed in our DFT code, in a cell that a learned potential had quenched. A defect's structure is a minimum from a search about one site. It needn't be the lowest there, nor its charge the stable one. The cell has one defect for about 100 O, and a uniform background cancels any charge. Its O are matched to the perfect film's by the least movement, which also names any vacant site, and a distance from the defect is from the nearest of that site and its H. r²SCAN and LAK are meta-GGAs, and HSE06 is a screened hybrid. A shift is a core electron's binding energy, as XPS sees it, less its element's mean in the perfect cell. An initial-state shift has no hole, and is that of the depth of r²SCAN's 1s level, for the metals too. A shift with the hole comes from the cost in total energy of taking an electron from one atom's O 1s, In 3d, Ga 2p or Zn 2p shell and out of the cell, while the valence electrons relax, without spin, and the atoms and the other core electrons are held. That cost less the 1s level's depth is set against its mean over eight O, or two atoms of that metal, drawn at random from the perfect cell, and the difference is added to the initial-state shift. A defect's cell is aligned with the perfect one on the levels of the half of the atoms that lie furthest from the defect. The atoms described are any hydroxyl's O, the nearest metal to any H on metal and, where electrons are trapped, the nearby metal or pair of metals whose spheres gain most s electrons in r²SCAN. Beside an H, those must also match the metals that hold the electrons in our DFT code. If that leaves no O or no metal, the most changed one is added, which is that within 4 Å whose 1s level the defect moves most, up or down. In, Ga and Zn count as bonded to O within 2.65, 2.35 and 2.5 Å, and to H within 2.45, 2.2 and 2.25, and H to O within 1.3. An initial-state shift can have the wrong sign beside a defect: in our first 450 or so defects, r²SCAN's hole added 0.4 to 1.0 eV at a hydroxyl, and took 0.3 to 1.0 eV from a metal with trapped electrons, 0.2 ± 0.1 from a hydride's metal and 0.1 ± 0.2 from an O beside a vacancy. Beside a charged defect that was alone, with no free carriers, the shifts would be roughly 0.2 eV higher for each positive charge and lower for each negative one, which can be 100% of them, and that isn't added. The few drawn atoms leave the zero of the shifts with a hole unsure by about 0.04 eV, or 8% of a shift of 0.5 eV. In five defects' cells, a cutoff of 600 eV or four k-points moved r²SCAN's shifts by at most 0.01 eV, or 2% of their mean size. Between gases, such shifts were within about 5% of those of PySCF with all electrons, though each metal had only two or three gases. No larger cell was tried, and no second code has repeated a film. Against hydroxyls' measured O 1s shifts in eight crystalline hydroxides and oxyhydroxides, r²SCAN's were 14% (0.16 eV) off on average, mostly too small, which passes our bar of 25%. LAK's and HSE06's were 12% off. In amorphous InGaZnO₄, ZnGa₂O₄ and ZnAl₂O₄, seven separations of O 1s from a metal's line, less the same in that metal's own oxide, were 92% (0.23 eV) off in r²SCAN, which misses that bar, though the sources themselves scatter by 0.1 to 0.3 eV. The shifts of metal–metal bonds in GaSe and InSe had the right sign and were 33% too small, but are too few for a test. No shift at a vacancy or a hydride was checked. Sites with no such form, which can be most of them, give no value. Two sites that lead to one form count once, and a quantity is over those that have it in all its methods. The methods share their atoms, so they can agree on a difference that is only the sample's scatter."], "members": [{"member": "In:Ga:Zn = 1:1:0, cooled at 10 K/ps", "note": "Over 32 values, with a standard error of about 0.01. In 3, the form lies over another that a wider search found at its site. In 9, the form leaves a lasting rearrangement of the film."}, {"member": "In:Ga:Zn = 2:2:1, cooled at 10 K/ps", "note": "Over 33 values, with a standard error of about 0.01. In 10, the form leaves a lasting rearrangement of the film. In 3, the form lies over another that a wider search found at its site.", "r²SCAN": 0.09}, {"member": "In:Ga:Zn = 1:1:1, cooled at 10 K/ps", "note": "Over 66 values, with a standard error of about 0.01. In 13, the form lies over another that a wider search found at its site. In 21, the form leaves a lasting rearrangement of the film. In 1, the form relaxes to another structure in HSE06.", "r²SCAN": 0.08}, {"member": "In:Ga:Zn = 1:1:2, cooled at 30 K/ps", "note": "Over 34 values, with a standard error of about 0.01. In 3, the form lies over another that a wider search found at its site. In 7, the form leaves a lasting rearrangement of the film.", "r²SCAN": 0.11}, {"member": "In:Ga:Zn = 1:1:4, cooled at 10 K/ps", "note": "Over 23 values, with a standard error of about 0.01. In 12, the form leaves a lasting rearrangement of the film. In 1, the form lies over another that a wider search found at its site.", "r²SCAN": 0.07}]}, {"quantity": "the mean over a film of the change from the perfect film in the mean initial-state shift of the O other than a hydroxyl's within 4 Å of the defect at charge −1 (with two electrons trapped on metals), in eV", "methods_and_checks": ["Plane-wave PAW DFT in VASP 6.6.1, with the potentials In_d, Ga_d_GW, Zn, O and H, at 450 eV, in a periodic amorphous cell of about 72 metal atoms, made self-consistent at the one k-point (¼, ¼, ¼). Each run begins with a rough one in PBEsol, which in a charged cell gives a BRMIX warning, as it starts from neutral atoms. Every run is a single point at a structure that r²SCAN relaxed in our DFT code, in a cell that a learned potential had quenched. A defect's structure is a minimum from a search about one site. It needn't be the lowest there, nor its charge the stable one. The cell has one defect for about 100 O, and a uniform background cancels any charge. Its O are matched to the perfect film's by the least movement, which also names any vacant site, and a distance from the defect is from the nearest of that site and its H. r²SCAN and LAK are meta-GGAs, and HSE06 is a screened hybrid. A shift is a core electron's binding energy, as XPS sees it, less its element's mean in the perfect cell. An initial-state shift has no hole, and is that of the depth of r²SCAN's 1s level, for the metals too. A shift with the hole comes from the cost in total energy of taking an electron from one atom's O 1s, In 3d, Ga 2p or Zn 2p shell and out of the cell, while the valence electrons relax, without spin, and the atoms and the other core electrons are held. That cost less the 1s level's depth is set against its mean over eight O, or two atoms of that metal, drawn at random from the perfect cell, and the difference is added to the initial-state shift. A defect's cell is aligned with the perfect one on the levels of the half of the atoms that lie furthest from the defect. The atoms described are any hydroxyl's O, the nearest metal to any H on metal and, where electrons are trapped, the nearby metal or pair of metals whose spheres gain most s electrons in r²SCAN. Beside an H, those must also match the metals that hold the electrons in our DFT code. If that leaves no O or no metal, the most changed one is added, which is that within 4 Å whose 1s level the defect moves most, up or down. In, Ga and Zn count as bonded to O within 2.65, 2.35 and 2.5 Å, and to H within 2.45, 2.2 and 2.25, and H to O within 1.3. An initial-state shift can have the wrong sign beside a defect: in our first 450 or so defects, r²SCAN's hole added 0.4 to 1.0 eV at a hydroxyl, and took 0.3 to 1.0 eV from a metal with trapped electrons, 0.2 ± 0.1 from a hydride's metal and 0.1 ± 0.2 from an O beside a vacancy. Beside a charged defect that was alone, with no free carriers, the shifts would be roughly 0.2 eV higher for each positive charge and lower for each negative one, which can be 100% of them, and that isn't added. The few drawn atoms leave the zero of the shifts with a hole unsure by about 0.04 eV, or 8% of a shift of 0.5 eV. In five defects' cells, a cutoff of 600 eV or four k-points moved r²SCAN's shifts by at most 0.01 eV, or 2% of their mean size. Between gases, such shifts were within about 5% of those of PySCF with all electrons, though each metal had only two or three gases. No larger cell was tried, and no second code has repeated a film. Against hydroxyls' measured O 1s shifts in eight crystalline hydroxides and oxyhydroxides, r²SCAN's were 14% (0.16 eV) off on average, mostly too small, which passes our bar of 25%. LAK's and HSE06's were 12% off. In amorphous InGaZnO₄, ZnGa₂O₄ and ZnAl₂O₄, seven separations of O 1s from a metal's line, less the same in that metal's own oxide, were 92% (0.23 eV) off in r²SCAN, which misses that bar, though the sources themselves scatter by 0.1 to 0.3 eV. The shifts of metal–metal bonds in GaSe and InSe had the right sign and were 33% too small, but are too few for a test. No shift at a vacancy or a hydride was checked. Sites with no such form, which can be most of them, give no value. Two sites that lead to one form count once, and a quantity is over those that have it in all its methods. The methods share their atoms, so they can agree on a difference that is only the sample's scatter."], "members": [{"member": "In:Ga:Zn = 1:1:0, cooled at 10 K/ps", "note": "Over 32 values, with a standard error of about 0.02. In 23, the form leaves a lasting rearrangement of the film. In 32, the form is of a sort that in HSE06 is almost never as stable as charge +1, except in Ga-rich films with no In. In 10, the form is shallow in r²SCAN, and may ionise in a larger cell. In 2, the form relaxes to another structure in HSE06. In 4, the form lies over another that a wider search found at its site.", "r²SCAN": -0.06}, {"member": "In:Ga:Zn = 2:2:1, cooled at 10 K/ps", "note": "Over 33 values, with a standard error of about 0.02. In 10, the form is shallow in r²SCAN, and may ionise in a larger cell. In 33, the form is of a sort that in HSE06 is almost never as stable as charge +1, except in Ga-rich films with no In. In 14, the form leaves a lasting rearrangement of the film. In 7, the form lies over another that a wider search found at its site. In 4, the form relaxes to another structure in HSE06.", "r²SCAN": -0.06}, {"member": "In:Ga:Zn = 1:1:1, cooled at 10 K/ps", "note": "Over 64 values, with a standard error of about 0.01. In 30, the form is shallow in r²SCAN, and may ionise in a larger cell. In 41, the form leaves a lasting rearrangement of the film. In 15, the form lies over another that a wider search found at its site. In 64, the form is of a sort that in HSE06 is almost never as stable as charge +1, except in Ga-rich films with no In. In 4, the form relaxes to another structure in HSE06.", "r²SCAN": -0.05}, {"member": "In:Ga:Zn = 1:1:2, cooled at 30 K/ps", "note": "Over 33 values, with a standard error of about 0.02. In 20, the form leaves a lasting rearrangement of the film. In 33, the form is of a sort that in HSE06 is almost never as stable as charge +1, except in Ga-rich films with no In. In 1, the form relaxes to another structure in HSE06. In 17, the form is shallow in r²SCAN, and may ionise in a larger cell. In 8, the form lies over another that a wider search found at its site.", "r²SCAN": -0.05}, {"member": "In:Ga:Zn = 1:1:4, cooled at 10 K/ps", "note": "Over 26 values, with a standard error of about 0.02. In 16, the form is shallow in r²SCAN, and may ionise in a larger cell. In 26, the form is of a sort that in HSE06 is almost never as stable as charge +1, except in Ga-rich films with no In. In 13, the form leaves a lasting rearrangement of the film. In 4, the form lies over another that a wider search found at its site. In 2, the form relaxes to another structure in HSE06.", "r²SCAN": -0.07}]}, {"quantity": "the mean over a film of the change from the perfect film in the mean initial-state shift of the O within 4 Å of the defect at charge −1, in eV", "methods_and_checks": ["Plane-wave PAW DFT in VASP 6.6.1, with the potentials In_d, Ga_d_GW, Zn, O and H, at 450 eV, in a periodic amorphous cell of about 72 metal atoms, made self-consistent at the one k-point (¼, ¼, ¼). Each run begins with a rough one in PBEsol, which in a charged cell gives a BRMIX warning, as it starts from neutral atoms. Every run is a single point at a structure that r²SCAN relaxed in our DFT code, in a cell that a learned potential had quenched. A defect's structure is a minimum from a search about one site. It needn't be the lowest there, nor its charge the stable one. The cell has one defect for about 100 O, and a uniform background cancels any charge. Its O are matched to the perfect film's by the least movement, which also names any vacant site, and a distance from the defect is from the nearest of that site and its H. r²SCAN and LAK are meta-GGAs, and HSE06 is a screened hybrid. A shift is a core electron's binding energy, as XPS sees it, less its element's mean in the perfect cell. An initial-state shift has no hole, and is that of the depth of r²SCAN's 1s level, for the metals too. A shift with the hole comes from the cost in total energy of taking an electron from one atom's O 1s, In 3d, Ga 2p or Zn 2p shell and out of the cell, while the valence electrons relax, without spin, and the atoms and the other core electrons are held. That cost less the 1s level's depth is set against its mean over eight O, or two atoms of that metal, drawn at random from the perfect cell, and the difference is added to the initial-state shift. A defect's cell is aligned with the perfect one on the levels of the half of the atoms that lie furthest from the defect. The atoms described are any hydroxyl's O, the nearest metal to any H on metal and, where electrons are trapped, the nearby metal or pair of metals whose spheres gain most s electrons in r²SCAN. Beside an H, those must also match the metals that hold the electrons in our DFT code. If that leaves no O or no metal, the most changed one is added, which is that within 4 Å whose 1s level the defect moves most, up or down. In, Ga and Zn count as bonded to O within 2.65, 2.35 and 2.5 Å, and to H within 2.45, 2.2 and 2.25, and H to O within 1.3. An initial-state shift can have the wrong sign beside a defect: in our first 450 or so defects, r²SCAN's hole added 0.4 to 1.0 eV at a hydroxyl, and took 0.3 to 1.0 eV from a metal with trapped electrons, 0.2 ± 0.1 from a hydride's metal and 0.1 ± 0.2 from an O beside a vacancy. Beside a charged defect that was alone, with no free carriers, the shifts would be roughly 0.2 eV higher for each positive charge and lower for each negative one, which can be 100% of them, and that isn't added. The few drawn atoms leave the zero of the shifts with a hole unsure by about 0.04 eV, or 8% of a shift of 0.5 eV. In five defects' cells, a cutoff of 600 eV or four k-points moved r²SCAN's shifts by at most 0.01 eV, or 2% of their mean size. Between gases, such shifts were within about 5% of those of PySCF with all electrons, though each metal had only two or three gases. No larger cell was tried, and no second code has repeated a film. Against hydroxyls' measured O 1s shifts in eight crystalline hydroxides and oxyhydroxides, r²SCAN's were 14% (0.16 eV) off on average, mostly too small, which passes our bar of 25%. LAK's and HSE06's were 12% off. In amorphous InGaZnO₄, ZnGa₂O₄ and ZnAl₂O₄, seven separations of O 1s from a metal's line, less the same in that metal's own oxide, were 92% (0.23 eV) off in r²SCAN, which misses that bar, though the sources themselves scatter by 0.1 to 0.3 eV. The shifts of metal–metal bonds in GaSe and InSe had the right sign and were 33% too small, but are too few for a test. No shift at a vacancy or a hydride was checked. Sites with no such form, which can be most of them, give no value. Two sites that lead to one form count once, and a quantity is over those that have it in all its methods. The methods share their atoms, so they can agree on a difference that is only the sample's scatter."], "members": [{"member": "In:Ga:Zn = 1:1:0, cooled at 10 K/ps", "note": "Over 32 values, with a standard error of about 0.02. In 32, the form is of a sort that usually isn't the lowest at this charge. In 10, the form leaves a lasting rearrangement of the film.", "r²SCAN": -0.11}, {"member": "In:Ga:Zn = 2:2:1, cooled at 10 K/ps", "note": "Over 32 values, with a standard error of about 0.02. In 32, the form is of a sort that usually isn't the lowest at this charge. In 12, the form leaves a lasting rearrangement of the film. In 1, the form relaxes to another structure in HSE06.", "r²SCAN": -0.11}, {"member": "In:Ga:Zn = 1:1:1, cooled at 10 K/ps", "note": "Over 66 values, with a standard error of about 0.01. In 5, the form lies over another that a wider search found at its site. In 66, the form is of a sort that usually isn't the lowest at this charge. In 22, the form leaves a lasting rearrangement of the film. In 3, the form relaxes to another structure in HSE06."}, {"member": "In:Ga:Zn = 1:1:2, cooled at 30 K/ps", "note": "Over 33 values, with a standard error of about 0.02. In 33, the form is of a sort that usually isn't the lowest at this charge. In 13, the form leaves a lasting rearrangement of the film. In 1, the form lies over another that a wider search found at its site."}, {"member": "In:Ga:Zn = 1:1:4, cooled at 10 K/ps", "note": "Over 24 values, with a standard error of about 0.02. In 24, the form is of a sort that usually isn't the lowest at this charge. In 7, the form leaves a lasting rearrangement of the film.", "r²SCAN": -0.08}]}, {"quantity": "the mean over a film of the change from the perfect film in the number of the cell's O other than a hydroxyl's with an initial-state shift of over +0.8 eV at charge +1", "methods_and_checks": ["Plane-wave PAW DFT in VASP 6.6.1, with the potentials In_d, Ga_d_GW, Zn, O and H, at 450 eV, in a periodic amorphous cell of about 72 metal atoms, made self-consistent at the one k-point (¼, ¼, ¼). Each run begins with a rough one in PBEsol, which in a charged cell gives a BRMIX warning, as it starts from neutral atoms. Every run is a single point at a structure that r²SCAN relaxed in our DFT code, in a cell that a learned potential had quenched. A defect's structure is a minimum from a search about one site. It needn't be the lowest there, nor its charge the stable one. The cell has one defect for about 100 O, and a uniform background cancels any charge. Its O are matched to the perfect film's by the least movement, which also names any vacant site, and a distance from the defect is from the nearest of that site and its H. r²SCAN and LAK are meta-GGAs, and HSE06 is a screened hybrid. A shift is a core electron's binding energy, as XPS sees it, less its element's mean in the perfect cell. An initial-state shift has no hole, and is that of the depth of r²SCAN's 1s level, for the metals too. A shift with the hole comes from the cost in total energy of taking an electron from one atom's O 1s, In 3d, Ga 2p or Zn 2p shell and out of the cell, while the valence electrons relax, without spin, and the atoms and the other core electrons are held. That cost less the 1s level's depth is set against its mean over eight O, or two atoms of that metal, drawn at random from the perfect cell, and the difference is added to the initial-state shift. A defect's cell is aligned with the perfect one on the levels of the half of the atoms that lie furthest from the defect. The atoms described are any hydroxyl's O, the nearest metal to any H on metal and, where electrons are trapped, the nearby metal or pair of metals whose spheres gain most s electrons in r²SCAN. Beside an H, those must also match the metals that hold the electrons in our DFT code. If that leaves no O or no metal, the most changed one is added, which is that within 4 Å whose 1s level the defect moves most, up or down. In, Ga and Zn count as bonded to O within 2.65, 2.35 and 2.5 Å, and to H within 2.45, 2.2 and 2.25, and H to O within 1.3. An initial-state shift can have the wrong sign beside a defect: in our first 450 or so defects, r²SCAN's hole added 0.4 to 1.0 eV at a hydroxyl, and took 0.3 to 1.0 eV from a metal with trapped electrons, 0.2 ± 0.1 from a hydride's metal and 0.1 ± 0.2 from an O beside a vacancy. Beside a charged defect that was alone, with no free carriers, the shifts would be roughly 0.2 eV higher for each positive charge and lower for each negative one, which can be 100% of them, and that isn't added. The few drawn atoms leave the zero of the shifts with a hole unsure by about 0.04 eV, or 8% of a shift of 0.5 eV. In five defects' cells, a cutoff of 600 eV or four k-points moved r²SCAN's shifts by at most 0.01 eV, or 2% of their mean size. Between gases, such shifts were within about 5% of those of PySCF with all electrons, though each metal had only two or three gases. No larger cell was tried, and no second code has repeated a film. Against hydroxyls' measured O 1s shifts in eight crystalline hydroxides and oxyhydroxides, r²SCAN's were 14% (0.16 eV) off on average, mostly too small, which passes our bar of 25%. LAK's and HSE06's were 12% off. In amorphous InGaZnO₄, ZnGa₂O₄ and ZnAl₂O₄, seven separations of O 1s from a metal's line, less the same in that metal's own oxide, were 92% (0.23 eV) off in r²SCAN, which misses that bar, though the sources themselves scatter by 0.1 to 0.3 eV. The shifts of metal–metal bonds in GaSe and InSe had the right sign and were 33% too small, but are too few for a test. No shift at a vacancy or a hydride was checked. Sites with no such form, which can be most of them, give no value. Two sites that lead to one form count once, and a quantity is over those that have it in all its methods. The methods share their atoms, so they can agree on a difference that is only the sample's scatter."], "members": [{"member": "In:Ga:Zn = 1:1:0, cooled at 10 K/ps", "note": "Over 32 values, with a standard error of about 0.20. In 3, the form lies over another that a wider search found at its site. In 9, the form leaves a lasting rearrangement of the film.", "r²SCAN": 0.44}, {"member": "In:Ga:Zn = 2:2:1, cooled at 10 K/ps", "note": "Over 33 values, with a standard error of about 0.16. In 10, the form leaves a lasting rearrangement of the film. In 3, the form lies over another that a wider search found at its site.", "r²SCAN": 0.64}, {"member": "In:Ga:Zn = 1:1:1, cooled at 10 K/ps", "note": "Over 66 values, with a standard error of about 0.11. In 13, the form lies over another that a wider search found at its site. In 21, the form leaves a lasting rearrangement of the film. In 1, the form relaxes to another structure in HSE06.", "r²SCAN": 0.42}, {"member": "In:Ga:Zn = 1:1:2, cooled at 30 K/ps", "note": "Over 34 values, with a standard error of about 0.19. In 3, the form lies over another that a wider search found at its site. In 7, the form leaves a lasting rearrangement of the film.", "r²SCAN": 0.74}, {"member": "In:Ga:Zn = 1:1:4, cooled at 10 K/ps", "note": "Over 23 values, with a standard error of about 0.13. In 12, the form leaves a lasting rearrangement of the film. In 1, the form lies over another that a wider search found at its site.", "r²SCAN": 0.04}]}, {"quantity": "the mean over a film of the change from the perfect film in the number of the cell's O other than a hydroxyl's with an initial-state shift of over +0.8 eV at charge −1 (with two electrons trapped on metals)", "methods_and_checks": ["Plane-wave PAW DFT in VASP 6.6.1, with the potentials In_d, Ga_d_GW, Zn, O and H, at 450 eV, in a periodic amorphous cell of about 72 metal atoms, made self-consistent at the one k-point (¼, ¼, ¼). Each run begins with a rough one in PBEsol, which in a charged cell gives a BRMIX warning, as it starts from neutral atoms. Every run is a single point at a structure that r²SCAN relaxed in our DFT code, in a cell that a learned potential had quenched. A defect's structure is a minimum from a search about one site. It needn't be the lowest there, nor its charge the stable one. The cell has one defect for about 100 O, and a uniform background cancels any charge. Its O are matched to the perfect film's by the least movement, which also names any vacant site, and a distance from the defect is from the nearest of that site and its H. r²SCAN and LAK are meta-GGAs, and HSE06 is a screened hybrid. A shift is a core electron's binding energy, as XPS sees it, less its element's mean in the perfect cell. An initial-state shift has no hole, and is that of the depth of r²SCAN's 1s level, for the metals too. A shift with the hole comes from the cost in total energy of taking an electron from one atom's O 1s, In 3d, Ga 2p or Zn 2p shell and out of the cell, while the valence electrons relax, without spin, and the atoms and the other core electrons are held. That cost less the 1s level's depth is set against its mean over eight O, or two atoms of that metal, drawn at random from the perfect cell, and the difference is added to the initial-state shift. A defect's cell is aligned with the perfect one on the levels of the half of the atoms that lie furthest from the defect. The atoms described are any hydroxyl's O, the nearest metal to any H on metal and, where electrons are trapped, the nearby metal or pair of metals whose spheres gain most s electrons in r²SCAN. Beside an H, those must also match the metals that hold the electrons in our DFT code. If that leaves no O or no metal, the most changed one is added, which is that within 4 Å whose 1s level the defect moves most, up or down. In, Ga and Zn count as bonded to O within 2.65, 2.35 and 2.5 Å, and to H within 2.45, 2.2 and 2.25, and H to O within 1.3. An initial-state shift can have the wrong sign beside a defect: in our first 450 or so defects, r²SCAN's hole added 0.4 to 1.0 eV at a hydroxyl, and took 0.3 to 1.0 eV from a metal with trapped electrons, 0.2 ± 0.1 from a hydride's metal and 0.1 ± 0.2 from an O beside a vacancy. Beside a charged defect that was alone, with no free carriers, the shifts would be roughly 0.2 eV higher for each positive charge and lower for each negative one, which can be 100% of them, and that isn't added. The few drawn atoms leave the zero of the shifts with a hole unsure by about 0.04 eV, or 8% of a shift of 0.5 eV. In five defects' cells, a cutoff of 600 eV or four k-points moved r²SCAN's shifts by at most 0.01 eV, or 2% of their mean size. Between gases, such shifts were within about 5% of those of PySCF with all electrons, though each metal had only two or three gases. No larger cell was tried, and no second code has repeated a film. Against hydroxyls' measured O 1s shifts in eight crystalline hydroxides and oxyhydroxides, r²SCAN's were 14% (0.16 eV) off on average, mostly too small, which passes our bar of 25%. LAK's and HSE06's were 12% off. In amorphous InGaZnO₄, ZnGa₂O₄ and ZnAl₂O₄, seven separations of O 1s from a metal's line, less the same in that metal's own oxide, were 92% (0.23 eV) off in r²SCAN, which misses that bar, though the sources themselves scatter by 0.1 to 0.3 eV. The shifts of metal–metal bonds in GaSe and InSe had the right sign and were 33% too small, but are too few for a test. No shift at a vacancy or a hydride was checked. Sites with no such form, which can be most of them, give no value. Two sites that lead to one form count once, and a quantity is over those that have it in all its methods. The methods share their atoms, so they can agree on a difference that is only the sample's scatter."], "members": [{"member": "In:Ga:Zn = 1:1:0, cooled at 10 K/ps", "note": "Over 32 values, with a standard error of about 0.15. In 23, the form leaves a lasting rearrangement of the film. In 32, the form is of a sort that in HSE06 is almost never as stable as charge +1, except in Ga-rich films with no In. In 10, the form is shallow in r²SCAN, and may ionise in a larger cell. In 2, the form relaxes to another structure in HSE06. In 4, the form lies over another that a wider search found at its site.", "r²SCAN": -0.22}, {"member": "In:Ga:Zn = 2:2:1, cooled at 10 K/ps", "note": "Over 33 values, with a standard error of about 0.17. In 10, the form is shallow in r²SCAN, and may ionise in a larger cell. In 33, the form is of a sort that in HSE06 is almost never as stable as charge +1, except in Ga-rich films with no In. In 14, the form leaves a lasting rearrangement of the film. In 7, the form lies over another that a wider search found at its site. In 4, the form relaxes to another structure in HSE06.", "r²SCAN": -0.33}, {"member": "In:Ga:Zn = 1:1:1, cooled at 10 K/ps", "note": "Over 64 values, with a standard error of about 0.12. In 30, the form is shallow in r²SCAN, and may ionise in a larger cell. In 41, the form leaves a lasting rearrangement of the film. In 15, the form lies over another that a wider search found at its site. In 64, the form is of a sort that in HSE06 is almost never as stable as charge +1, except in Ga-rich films with no In. In 4, the form relaxes to another structure in HSE06.", "r²SCAN": -0.05}, {"member": "In:Ga:Zn = 1:1:2, cooled at 30 K/ps", "note": "Over 33 values, with a standard error of about 0.17. In 20, the form leaves a lasting rearrangement of the film. In 33, the form is of a sort that in HSE06 is almost never as stable as charge +1, except in Ga-rich films with no In. In 1, the form relaxes to another structure in HSE06. In 17, the form is shallow in r²SCAN, and may ionise in a larger cell. In 8, the form lies over another that a wider search found at its site.", "r²SCAN": 0.0}, {"member": "In:Ga:Zn = 1:1:4, cooled at 10 K/ps", "note": "Over 26 values, with a standard error of about 0.12. In 16, the form is shallow in r²SCAN, and may ionise in a larger cell. In 26, the form is of a sort that in HSE06 is almost never as stable as charge +1, except in Ga-rich films with no In. In 13, the form leaves a lasting rearrangement of the film. In 4, the form lies over another that a wider search found at its site. In 2, the form relaxes to another structure in HSE06.", "r²SCAN": -0.31}]}, {"quantity": "the mean over a film of the change from the perfect film in the number of the cell's O with an initial-state shift of over +0.8 eV at charge −1", "methods_and_checks": ["Plane-wave PAW DFT in VASP 6.6.1, with the potentials In_d, Ga_d_GW, Zn, O and H, at 450 eV, in a periodic amorphous cell of about 72 metal atoms, made self-consistent at the one k-point (¼, ¼, ¼). Each run begins with a rough one in PBEsol, which in a charged cell gives a BRMIX warning, as it starts from neutral atoms. Every run is a single point at a structure that r²SCAN relaxed in our DFT code, in a cell that a learned potential had quenched. A defect's structure is a minimum from a search about one site. It needn't be the lowest there, nor its charge the stable one. The cell has one defect for about 100 O, and a uniform background cancels any charge. Its O are matched to the perfect film's by the least movement, which also names any vacant site, and a distance from the defect is from the nearest of that site and its H. r²SCAN and LAK are meta-GGAs, and HSE06 is a screened hybrid. A shift is a core electron's binding energy, as XPS sees it, less its element's mean in the perfect cell. An initial-state shift has no hole, and is that of the depth of r²SCAN's 1s level, for the metals too. A shift with the hole comes from the cost in total energy of taking an electron from one atom's O 1s, In 3d, Ga 2p or Zn 2p shell and out of the cell, while the valence electrons relax, without spin, and the atoms and the other core electrons are held. That cost less the 1s level's depth is set against its mean over eight O, or two atoms of that metal, drawn at random from the perfect cell, and the difference is added to the initial-state shift. A defect's cell is aligned with the perfect one on the levels of the half of the atoms that lie furthest from the defect. The atoms described are any hydroxyl's O, the nearest metal to any H on metal and, where electrons are trapped, the nearby metal or pair of metals whose spheres gain most s electrons in r²SCAN. Beside an H, those must also match the metals that hold the electrons in our DFT code. If that leaves no O or no metal, the most changed one is added, which is that within 4 Å whose 1s level the defect moves most, up or down. In, Ga and Zn count as bonded to O within 2.65, 2.35 and 2.5 Å, and to H within 2.45, 2.2 and 2.25, and H to O within 1.3. An initial-state shift can have the wrong sign beside a defect: in our first 450 or so defects, r²SCAN's hole added 0.4 to 1.0 eV at a hydroxyl, and took 0.3 to 1.0 eV from a metal with trapped electrons, 0.2 ± 0.1 from a hydride's metal and 0.1 ± 0.2 from an O beside a vacancy. Beside a charged defect that was alone, with no free carriers, the shifts would be roughly 0.2 eV higher for each positive charge and lower for each negative one, which can be 100% of them, and that isn't added. The few drawn atoms leave the zero of the shifts with a hole unsure by about 0.04 eV, or 8% of a shift of 0.5 eV. In five defects' cells, a cutoff of 600 eV or four k-points moved r²SCAN's shifts by at most 0.01 eV, or 2% of their mean size. Between gases, such shifts were within about 5% of those of PySCF with all electrons, though each metal had only two or three gases. No larger cell was tried, and no second code has repeated a film. Against hydroxyls' measured O 1s shifts in eight crystalline hydroxides and oxyhydroxides, r²SCAN's were 14% (0.16 eV) off on average, mostly too small, which passes our bar of 25%. LAK's and HSE06's were 12% off. In amorphous InGaZnO₄, ZnGa₂O₄ and ZnAl₂O₄, seven separations of O 1s from a metal's line, less the same in that metal's own oxide, were 92% (0.23 eV) off in r²SCAN, which misses that bar, though the sources themselves scatter by 0.1 to 0.3 eV. The shifts of metal–metal bonds in GaSe and InSe had the right sign and were 33% too small, but are too few for a test. No shift at a vacancy or a hydride was checked. Sites with no such form, which can be most of them, give no value. Two sites that lead to one form count once, and a quantity is over those that have it in all its methods. The methods share their atoms, so they can agree on a difference that is only the sample's scatter."], "members": [{"member": "In:Ga:Zn = 1:1:0, cooled at 10 K/ps", "note": "Over 32 values, with a standard error of about 0.19. In 32, the form is of a sort that usually isn't the lowest at this charge. In 10, the form leaves a lasting rearrangement of the film.", "r²SCAN": -0.28}, {"member": "In:Ga:Zn = 2:2:1, cooled at 10 K/ps", "note": "Over 32 values, with a standard error of about 0.15. In 32, the form is of a sort that usually isn't the lowest at this charge. In 12, the form leaves a lasting rearrangement of the film. In 1, the form relaxes to another structure in HSE06."}, {"member": "In:Ga:Zn = 1:1:1, cooled at 10 K/ps", "note": "Over 66 values, with a standard error of about 0.10. In 5, the form lies over another that a wider search found at its site. In 66, the form is of a sort that usually isn't the lowest at this charge. In 22, the form leaves a lasting rearrangement of the film. In 3, the form relaxes to another structure in HSE06.", "r²SCAN": -0.03}, {"member": "In:Ga:Zn = 1:1:2, cooled at 30 K/ps", "note": "Over 33 values, with a standard error of about 0.17. In 33, the form is of a sort that usually isn't the lowest at this charge. In 13, the form leaves a lasting rearrangement of the film. In 1, the form lies over another that a wider search found at its site.", "r²SCAN": -0.03}, {"member": "In:Ga:Zn = 1:1:4, cooled at 10 K/ps", "note": "Over 24 values, with a standard error of about 0.16. In 24, the form is of a sort that usually isn't the lowest at this charge. In 7, the form leaves a lasting rearrangement of the film."}]}, {"quantity": "the mean over a film of the Zn 2p shift of a metal with a share of the trapped electrons at charge −1 (with two electrons trapped on metals), with the hole, in eV", "methods_and_checks": ["Plane-wave PAW DFT in VASP 6.6.1, with the potentials In_d, Ga_d_GW, Zn, O and H, at 450 eV, in a periodic amorphous cell of about 72 metal atoms, made self-consistent at the one k-point (¼, ¼, ¼). Each run begins with a rough one in PBEsol, which in a charged cell gives a BRMIX warning, as it starts from neutral atoms. Every run is a single point at a structure that r²SCAN relaxed in our DFT code, in a cell that a learned potential had quenched. A defect's structure is a minimum from a search about one site. It needn't be the lowest there, nor its charge the stable one. The cell has one defect for about 100 O, and a uniform background cancels any charge. Its O are matched to the perfect film's by the least movement, which also names any vacant site, and a distance from the defect is from the nearest of that site and its H. r²SCAN and LAK are meta-GGAs, and HSE06 is a screened hybrid. A shift is a core electron's binding energy, as XPS sees it, less its element's mean in the perfect cell. An initial-state shift has no hole, and is that of the depth of r²SCAN's 1s level, for the metals too. A shift with the hole comes from the cost in total energy of taking an electron from one atom's O 1s, In 3d, Ga 2p or Zn 2p shell and out of the cell, while the valence electrons relax, without spin, and the atoms and the other core electrons are held. That cost less the 1s level's depth is set against its mean over eight O, or two atoms of that metal, drawn at random from the perfect cell, and the difference is added to the initial-state shift. A defect's cell is aligned with the perfect one on the levels of the half of the atoms that lie furthest from the defect. The atoms described are any hydroxyl's O, the nearest metal to any H on metal and, where electrons are trapped, the nearby metal or pair of metals whose spheres gain most s electrons in r²SCAN. Beside an H, those must also match the metals that hold the electrons in our DFT code. If that leaves no O or no metal, the most changed one is added, which is that within 4 Å whose 1s level the defect moves most, up or down. In, Ga and Zn count as bonded to O within 2.65, 2.35 and 2.5 Å, and to H within 2.45, 2.2 and 2.25, and H to O within 1.3. An initial-state shift can have the wrong sign beside a defect: in our first 450 or so defects, r²SCAN's hole added 0.4 to 1.0 eV at a hydroxyl, and took 0.3 to 1.0 eV from a metal with trapped electrons, 0.2 ± 0.1 from a hydride's metal and 0.1 ± 0.2 from an O beside a vacancy. Beside a charged defect that was alone, with no free carriers, the shifts would be roughly 0.2 eV higher for each positive charge and lower for each negative one, which can be 100% of them, and that isn't added. The few drawn atoms leave the zero of the shifts with a hole unsure by about 0.04 eV, or 8% of a shift of 0.5 eV. In five defects' cells, a cutoff of 600 eV or four k-points moved r²SCAN's shifts by at most 0.01 eV, or 2% of their mean size. Between gases, such shifts were within about 5% of those of PySCF with all electrons, though each metal had only two or three gases. No larger cell was tried, and no second code has repeated a film. Against hydroxyls' measured O 1s shifts in eight crystalline hydroxides and oxyhydroxides, r²SCAN's were 14% (0.16 eV) off on average, mostly too small, which passes our bar of 25%. LAK's and HSE06's were 12% off. In amorphous InGaZnO₄, ZnGa₂O₄ and ZnAl₂O₄, seven separations of O 1s from a metal's line, less the same in that metal's own oxide, were 92% (0.23 eV) off in r²SCAN, which misses that bar, though the sources themselves scatter by 0.1 to 0.3 eV. The shifts of metal–metal bonds in GaSe and InSe had the right sign and were 33% too small, but are too few for a test. No shift at a vacancy or a hydride was checked. Sites with no such form, which can be most of them, give no value. Two sites that lead to one form count once, and a quantity is over those that have it in all its methods. The methods share their atoms, so they can agree on a difference that is only the sample's scatter."], "members": [{"member": "In:Ga:Zn = 2:2:1, cooled at 10 K/ps", "note": "Over 6 values, with a standard error of about 0.03. In 3, the form leaves a lasting rearrangement of the film. In 6, the form is of a sort that in HSE06 is almost never as stable as charge +1, except in Ga-rich films with no In. In 3, the form is shallow in r²SCAN, and may ionise in a larger cell. In 1, the form lies over another that a wider search found at its site. In 1, the form relaxes to another structure in HSE06.", "r²SCAN": -0.2}, {"member": "In:Ga:Zn = 1:1:1, cooled at 10 K/ps", "note": "Over 24 values, with a standard error of about 0.07. In 5, the form lies over another that a wider search found at its site. In 24, the form is of a sort that in HSE06 is almost never as stable as charge +1, except in Ga-rich films with no In. In 10, the form is shallow in r²SCAN, and may ionise in a larger cell. In 13, the form leaves a lasting rearrangement of the film. In 1, the form relaxes to another structure in HSE06.", "r²SCAN": -0.1}, {"member": "In:Ga:Zn = 1:1:2, cooled at 30 K/ps", "note": "Over 11 values, with a standard error of about 0.09. In 5, the form lies over another that a wider search found at its site. In 11, the form is of a sort that in HSE06 is almost never as stable as charge +1, except in Ga-rich films with no In. In 7, the form leaves a lasting rearrangement of the film. In 3, the form is shallow in r²SCAN, and may ionise in a larger cell.", "r²SCAN": 0.01, "LAK": -0.05, "HSE06": -0.05}, {"member": "In:Ga:Zn = 1:1:4, cooled at 10 K/ps", "note": "Over 15 values, with a standard error of about 0.07. In 10, the form is shallow in r²SCAN, and may ionise in a larger cell. In 15, the form is of a sort that in HSE06 is almost never as stable as charge +1, except in Ga-rich films with no In. In 9, the form leaves a lasting rearrangement of the film. In 2, the form lies over another that a wider search found at its site.", "r²SCAN": -0.03, "LAK": -0.09, "HSE06": -0.11}]}, {"quantity": "the mean over a film of the Zn 2p shift of the most changed metal within 4 Å at charge +1, with the hole, in eV", "methods_and_checks": ["Plane-wave PAW DFT in VASP 6.6.1, with the potentials In_d, Ga_d_GW, Zn, O and H, at 450 eV, in a periodic amorphous cell of about 72 metal atoms, made self-consistent at the one k-point (¼, ¼, ¼). Each run begins with a rough one in PBEsol, which in a charged cell gives a BRMIX warning, as it starts from neutral atoms. Every run is a single point at a structure that r²SCAN relaxed in our DFT code, in a cell that a learned potential had quenched. A defect's structure is a minimum from a search about one site. It needn't be the lowest there, nor its charge the stable one. The cell has one defect for about 100 O, and a uniform background cancels any charge. Its O are matched to the perfect film's by the least movement, which also names any vacant site, and a distance from the defect is from the nearest of that site and its H. r²SCAN and LAK are meta-GGAs, and HSE06 is a screened hybrid. A shift is a core electron's binding energy, as XPS sees it, less its element's mean in the perfect cell. An initial-state shift has no hole, and is that of the depth of r²SCAN's 1s level, for the metals too. A shift with the hole comes from the cost in total energy of taking an electron from one atom's O 1s, In 3d, Ga 2p or Zn 2p shell and out of the cell, while the valence electrons relax, without spin, and the atoms and the other core electrons are held. That cost less the 1s level's depth is set against its mean over eight O, or two atoms of that metal, drawn at random from the perfect cell, and the difference is added to the initial-state shift. A defect's cell is aligned with the perfect one on the levels of the half of the atoms that lie furthest from the defect. The atoms described are any hydroxyl's O, the nearest metal to any H on metal and, where electrons are trapped, the nearby metal or pair of metals whose spheres gain most s electrons in r²SCAN. Beside an H, those must also match the metals that hold the electrons in our DFT code. If that leaves no O or no metal, the most changed one is added, which is that within 4 Å whose 1s level the defect moves most, up or down. In, Ga and Zn count as bonded to O within 2.65, 2.35 and 2.5 Å, and to H within 2.45, 2.2 and 2.25, and H to O within 1.3. An initial-state shift can have the wrong sign beside a defect: in our first 450 or so defects, r²SCAN's hole added 0.4 to 1.0 eV at a hydroxyl, and took 0.3 to 1.0 eV from a metal with trapped electrons, 0.2 ± 0.1 from a hydride's metal and 0.1 ± 0.2 from an O beside a vacancy. Beside a charged defect that was alone, with no free carriers, the shifts would be roughly 0.2 eV higher for each positive charge and lower for each negative one, which can be 100% of them, and that isn't added. The few drawn atoms leave the zero of the shifts with a hole unsure by about 0.04 eV, or 8% of a shift of 0.5 eV. In five defects' cells, a cutoff of 600 eV or four k-points moved r²SCAN's shifts by at most 0.01 eV, or 2% of their mean size. Between gases, such shifts were within about 5% of those of PySCF with all electrons, though each metal had only two or three gases. No larger cell was tried, and no second code has repeated a film. Against hydroxyls' measured O 1s shifts in eight crystalline hydroxides and oxyhydroxides, r²SCAN's were 14% (0.16 eV) off on average, mostly too small, which passes our bar of 25%. LAK's and HSE06's were 12% off. In amorphous InGaZnO₄, ZnGa₂O₄ and ZnAl₂O₄, seven separations of O 1s from a metal's line, less the same in that metal's own oxide, were 92% (0.23 eV) off in r²SCAN, which misses that bar, though the sources themselves scatter by 0.1 to 0.3 eV. The shifts of metal–metal bonds in GaSe and InSe had the right sign and were 33% too small, but are too few for a test. No shift at a vacancy or a hydride was checked. Sites with no such form, which can be most of them, give no value. Two sites that lead to one form count once, and a quantity is over those that have it in all its methods. The methods share their atoms, so they can agree on a difference that is only the sample's scatter."], "members": [{"member": "In:Ga:Zn = 2:2:1, cooled at 10 K/ps", "note": "Over 11 values, with a standard error of about 0.09. In 2, the form leaves a lasting rearrangement of the film."}, {"member": "In:Ga:Zn = 1:1:1, cooled at 10 K/ps", "note": "Over 27 values, with a standard error of about 0.06. In 8, the form lies over another that a wider search found at its site. In 9, the form leaves a lasting rearrangement of the film. In 1, the form relaxes to another structure in HSE06."}, {"member": "In:Ga:Zn = 1:1:2, cooled at 30 K/ps", "note": "Over 17 values, with a standard error of about 0.07. In 3, the form lies over another that a wider search found at its site. In 4, the form leaves a lasting rearrangement of the film.", "r²SCAN": 0.21, "LAK": 0.21, "HSE06": 0.23}, {"member": "In:Ga:Zn = 1:1:4, cooled at 10 K/ps", "note": "Over 14 values, with a standard error of about 0.10. In 6, the form leaves a lasting rearrangement of the film. In 1, the form lies over another that a wider search found at its site."}]}, {"quantity": "the mean over a film of the Zn 2p shift of the nearest metal to an H on metal at charge −1, with the hole, in eV", "methods_and_checks": ["Plane-wave PAW DFT in VASP 6.6.1, with the potentials In_d, Ga_d_GW, Zn, O and H, at 450 eV, in a periodic amorphous cell of about 72 metal atoms, made self-consistent at the one k-point (¼, ¼, ¼). Each run begins with a rough one in PBEsol, which in a charged cell gives a BRMIX warning, as it starts from neutral atoms. Every run is a single point at a structure that r²SCAN relaxed in our DFT code, in a cell that a learned potential had quenched. A defect's structure is a minimum from a search about one site. It needn't be the lowest there, nor its charge the stable one. The cell has one defect for about 100 O, and a uniform background cancels any charge. Its O are matched to the perfect film's by the least movement, which also names any vacant site, and a distance from the defect is from the nearest of that site and its H. r²SCAN and LAK are meta-GGAs, and HSE06 is a screened hybrid. A shift is a core electron's binding energy, as XPS sees it, less its element's mean in the perfect cell. An initial-state shift has no hole, and is that of the depth of r²SCAN's 1s level, for the metals too. A shift with the hole comes from the cost in total energy of taking an electron from one atom's O 1s, In 3d, Ga 2p or Zn 2p shell and out of the cell, while the valence electrons relax, without spin, and the atoms and the other core electrons are held. That cost less the 1s level's depth is set against its mean over eight O, or two atoms of that metal, drawn at random from the perfect cell, and the difference is added to the initial-state shift. A defect's cell is aligned with the perfect one on the levels of the half of the atoms that lie furthest from the defect. The atoms described are any hydroxyl's O, the nearest metal to any H on metal and, where electrons are trapped, the nearby metal or pair of metals whose spheres gain most s electrons in r²SCAN. Beside an H, those must also match the metals that hold the electrons in our DFT code. If that leaves no O or no metal, the most changed one is added, which is that within 4 Å whose 1s level the defect moves most, up or down. In, Ga and Zn count as bonded to O within 2.65, 2.35 and 2.5 Å, and to H within 2.45, 2.2 and 2.25, and H to O within 1.3. An initial-state shift can have the wrong sign beside a defect: in our first 450 or so defects, r²SCAN's hole added 0.4 to 1.0 eV at a hydroxyl, and took 0.3 to 1.0 eV from a metal with trapped electrons, 0.2 ± 0.1 from a hydride's metal and 0.1 ± 0.2 from an O beside a vacancy. Beside a charged defect that was alone, with no free carriers, the shifts would be roughly 0.2 eV higher for each positive charge and lower for each negative one, which can be 100% of them, and that isn't added. The few drawn atoms leave the zero of the shifts with a hole unsure by about 0.04 eV, or 8% of a shift of 0.5 eV. In five defects' cells, a cutoff of 600 eV or four k-points moved r²SCAN's shifts by at most 0.01 eV, or 2% of their mean size. Between gases, such shifts were within about 5% of those of PySCF with all electrons, though each metal had only two or three gases. No larger cell was tried, and no second code has repeated a film. Against hydroxyls' measured O 1s shifts in eight crystalline hydroxides and oxyhydroxides, r²SCAN's were 14% (0.16 eV) off on average, mostly too small, which passes our bar of 25%. LAK's and HSE06's were 12% off. In amorphous InGaZnO₄, ZnGa₂O₄ and ZnAl₂O₄, seven separations of O 1s from a metal's line, less the same in that metal's own oxide, were 92% (0.23 eV) off in r²SCAN, which misses that bar, though the sources themselves scatter by 0.1 to 0.3 eV. The shifts of metal–metal bonds in GaSe and InSe had the right sign and were 33% too small, but are too few for a test. No shift at a vacancy or a hydride was checked. Sites with no such form, which can be most of them, give no value. Two sites that lead to one form count once, and a quantity is over those that have it in all its methods. The methods share their atoms, so they can agree on a difference that is only the sample's scatter."], "members": [{"member": "In:Ga:Zn = 2:2:1, cooled at 10 K/ps", "note": "Over 7 values, with a standard error of about 0.14. In 3, the form leaves a lasting rearrangement of the film. In 7, the form is of a sort that usually isn't the lowest at this charge.", "r²SCAN": 0.01, "LAK": -0.02, "HSE06": -0.02}, {"member": "In:Ga:Zn = 1:1:1, cooled at 10 K/ps", "note": "Over 31 values, with a standard error of about 0.04. In 31, the form is of a sort that usually isn't the lowest at this charge. In 9, the form leaves a lasting rearrangement of the film. In 2, the form lies over another that a wider search found at its site.", "r²SCAN": -0.04, "LAK": -0.06, "HSE06": -0.06}, {"member": "In:Ga:Zn = 1:1:2, cooled at 30 K/ps", "note": "Over 22 values, with a standard error of about 0.06. In 22, the form is of a sort that usually isn't the lowest at this charge. In 8, the form leaves a lasting rearrangement of the film. In 1, the form lies over another that a wider search found at its site.", "r²SCAN": -0.05, "LAK": -0.08, "HSE06": -0.06}, {"member": "In:Ga:Zn = 1:1:4, cooled at 10 K/ps", "note": "Over 17 values, with a standard error of about 0.05. In 17, the form is of a sort that usually isn't the lowest at this charge. In 4, the form leaves a lasting rearrangement of the film.", "LAK": 0.1, "HSE06": 0.11}]}]}